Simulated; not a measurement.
{"material": "B in W at 600 K", "family": "solutes at the grain boundaries of liners, plugs and other chip metals", "design": {"metal": "W", "solute": "B", "kelvin": 600}, "subject": "A solute's segregation to high-angle grain boundaries of a metal", "method": "The DFT code: r²SCAN with PAW at 420 eV and Gaussian smearing of 0.2 eV, extrapolated to none, with spin where the host is Co, and a starting spin on solutes that may keep one. One solute lies in a crystal of 96 to 128 atoms, or at one of three high-angle boundaries in a periodic bicrystal of 80 to 112. The learned potential PET-OMat (or PET-MAD, for Ti, and for O and F in Co, Mo and W) picks up to four sites at each, and DFT relaxes them. The boundaries' widths, the harmonic vibrations and the thermal expansion come from such a potential. White and Coghlan's isotherm combines the sites. Each energy is corrected, from DFT's stress, for the strain that the cell would release if the grain could swell or the boundary widen. The boundary's stiffness is the potential's.", "check_against_measurements": {"summary": "No usable free energy of one solute was found measured in any of these metals, so the checks are on others. On fourteen pairs in Cu, Ni, Al, Pt and Nb, the change between two solutes was 0.28 eV off, against 0.46 for predicting no change, and on ten in Fe it was 0.55 against 0.35, mostly since P and S were 1.1 and 0.7 eV too strong, with nearly every large change in the right direction. The measured values were about 0.6 of ours, so the error grows with the strength. Four pairs in hcp metals were checked, which is too few for a verdict. Ca and Y in Mg (−0.37 and −0.25 eV) were near the −0.32 and −0.27 that we derived from single boundaries' profiles (Mouhib 2024, whose own value from the peak is about −0.16, and Robson 2016). Co and Cr in Zr were too strong by 1.2 and 0.5 eV, against tracer diffusion's −0.07 and 0 (Corvalán Moya 2007), and the cause is unchecked. In an as-grown Ru film, which needn't be at equilibrium, one impurity that segregates in our calculation wasn't enriched at the boundaries (Wang and co-workers). Nothing checks the deepest site or the added volume, and the clean boundaries' energies, which the reports print, failed a check against hot metals, by threefold in W and Mo.", "properties": {"free energy of segregation to the boundaries": {"bar": "unchecked", "least_change_taken_as_resolved": "0.7 eV"}}, "failed": {"a clean boundary's energy": "an error in a change of 0.60 in the logarithm, against a bar of 0.30 and 0.50 for predicting no change"}}, "limits": "Three ordered boundaries stand for a polycrystal's. The sites fill independently, so solutes neither attract nor repel one another, beyond their own images 5 to 10 Å away. Whether the solute would dissolve or precipitate isn't tested. A site is set aside if the boundary rebuilds around it and stays so without the solute. In the small cell one grain can slide about 1 Å towards a solute. Such sites are kept, and their number is rough. A solute with no preference comes out near −0.05 eV, since the sites that are counted can make several monolayers. The boundaries in Ti, hcp Co and Au include twins or other boundaries of low energy, since some that are more general rebuild in the potential. r²SCAN in the DFT code gives hcp Co a fault of −75 mJ/m², against a measured 27 (Korner 1983), and magnetises Pd, which is held nonmagnetic here. The causes are unchecked. A solute with spin starts from one state in each cell, and no lower one is sought. In test cells of non-magnetic metals, of which only Cu's had a grain boundary, other starts lowered none by more than 0.13 eV, except Co in Au (0.7 eV). At the twist boundaries of Ti and hcp Co, the k-mesh lacks some of the cell's symmetry along its long axis, which the DFT code may warn of. The effect wasn't measured.", "values": [{"property": "volume that one dissolved atom adds", "value": 9.631, "unit": "Å³"}, {"property": "free energy of segregation to the boundaries", "value": -3.833, "unit": "eV"}, {"property": "segregation energy at the deepest site that was calculated", "value": -4.645, "unit": "eV"}], "free_energy_of_segregation_eV_by_kelvin": {"400": -3.974, "500": -3.903, "600": -3.833, "700": -3.763, "800": -3.693, "900": -3.623}, "report": "W is bcc here, with a = 3.169 Å and a bulk modulus of 320 GPa.\nIn the grain, B (interstitial, 6 neighbours at 1.97–2.21 Å and the next at 3.55) changes the volume by +9.63 Å³, or +61% of one W atom's. The learned potential PET-OMat relaxed that cell, and r²SCAN relaxed it further.\nAnother site there (in place of one W, 5 neighbours at 2.35–2.43 Å and the next at 3.24) is 0.63 eV higher.\nThe energy to move one B from the grain to each site, without vibrations, so that a negative one attracts it. The learned potential PET-OMat picked and first relaxed these sites, and r²SCAN in the DFT code relaxed them further wherever its forces asked for that. A site's number names a place in that clean boundary, and is the same for every solute in this metal. Its count can take in other sites that are nearly alike.\n  Σ3(111) tilt, clean 2.58 J/m² at 0 K:\n    -3.39 eV, counted as 5.7 sites/nm² (interstitial, 6 neighbours at 2.19–2.31 Å and the next at 3.28)\n    -2.93 eV, counted as 5.7 sites/nm² (interstitial, 6 neighbours at 2.17–2.37 Å and the next at 3.21)\n  Σ5(310) tilt, clean 2.38 J/m² at 0 K:\n    -4.24 eV, counted as 6.3 sites/nm² (interstitial, 8 neighbours at 2.27–2.49 Å and the next at 3.29)\n  Σ5(210) tilt, clean 2.93 J/m² at 0 K:\n    -4.65 eV, counted as 4.5 sites/nm² (interstitial, 8 neighbours at 2.28–2.36 Å and the next at 3.24)\n    Sites set aside, since the metal stayed rebuilt in the potential once the solute was gone: 3.\nTo the three boundaries together, at 600 K and a quarter of a monolayer, the free energy of segregation is -3.83 eV. It would be -3.94 without the vibrations and thermal expansion, which are the learned potential's, on the structures that it relaxed.", "cells": [{"cell": "clean grain", "k_mesh": [6, 6, 6], "energy_eV": -1330853.9643856292, "stress_GPa": [[0.0317, 0.0, -0.0], [0.0, 0.0317, 0.0], [-0.0, 0.0, 0.0317]], "total_site_moment_bohr_magnetons": 0.0, "start_made_by": "the ideal lattice", "start_angstrom": {"symbols": ["W", "W", "W", "W", "W", "W", "W", "W", "W", "W", "W", "W", "W", "W", "W", "W", "W", "W", "W", "W", "W", "W", "W", "W", "W", "W", "W", "W", "W", "W", "W", "W", "W", "W", "W", "W", "W", "W", "W", "W", "W", "W", "W", "W", "W", "W", "W", "W", "W", "W", "W", "W", "W", "W", "W", "W", "W", "W", "W", "W", "W", "W", "W", "W", "W", "W", "W", "W", "W", "W", "W", "W", "W", "W", "W", "W", "W", "W", "W", "W", "W", "W", "W", "W", "W", "W", "W", "W", "W", "W", "W", "W", "W", "W", "W", "W", "W", "W", "W", "W", "W", "W", "W", "W", "W", "W", "W", "W", "W", "W", "W", "W", "W", "W", "W", "W", "W", "W", "W", "W", "W", "W", "W", "W", "W", "W", "W", "W"], "cell": [[12.6752, 0.0, 0.0], [0.0, 12.6752, 0.0], [0.0, 0.0, 12.6752]], "positions": [[0.0, 0.0, 0.0], [1.5844, 1.5844, 1.5844], [0.0, 0.0, 3.1688], [1.5844, 1.5844, 4.7532], [0.0, 0.0, 6.3376], [1.5844, 1.5844, 7.922], [0.0, 0.0, 9.5064], [1.5844, 1.5844, 11.0908], [0.0, 3.1688, 0.0], [1.5844, 4.7532, 1.5844], [0.0, 3.1688, 3.1688], [1.5844, 4.7532, 4.7532], [0.0, 3.1688, 6.3376], [1.5844, 4.7532, 7.922], [0.0, 3.1688, 9.5064], [1.5844, 4.7532, 11.0908], [0.0, 6.3376, 0.0], [1.5844, 7.922, 1.5844], [0.0, 6.3376, 3.1688], [1.5844, 7.922, 4.7532], [0.0, 6.3376, 6.3376], [1.5844, 7.922, 7.922], [0.0, 6.3376, 9.5064], [1.5844, 7.922, 11.0908], [0.0, 9.5064, 0.0], [1.5844, 11.0908, 1.5844], [0.0, 9.5064, 3.1688], [1.5844, 11.0908, 4.7532], [0.0, 9.5064, 6.3376], [1.5844, 11.0908, 7.922], [0.0, 9.5064, 9.5064], [1.5844, 11.0908, 11.0908], [3.1688, 0.0, 0.0], [4.7532, 1.5844, 1.5844], [3.1688, 0.0, 3.1688], [4.7532, 1.5844, 4.7532], [3.1688, 0.0, 6.3376], [4.7532, 1.5844, 7.922], [3.1688, 0.0, 9.5064], [4.7532, 1.5844, 11.0908], [3.1688, 3.1688, 0.0], [4.7532, 4.7532, 1.5844], [3.1688, 3.1688, 3.1688], [4.7532, 4.7532, 4.7532], [3.1688, 3.1688, 6.3376], [4.7532, 4.7532, 7.922], [3.1688, 3.1688, 9.5064], [4.7532, 4.7532, 11.0908], [3.1688, 6.3376, 0.0], [4.7532, 7.922, 1.5844], [3.1688, 6.3376, 3.1688], [4.7532, 7.922, 4.7532], [3.1688, 6.3376, 6.3376], [4.7532, 7.922, 7.922], [3.1688, 6.3376, 9.5064], [4.7532, 7.922, 11.0908], [3.1688, 9.5064, 0.0], [4.7532, 11.0908, 1.5844], [3.1688, 9.5064, 3.1688], [4.7532, 11.0908, 4.7532], [3.1688, 9.5064, 6.3376], [4.7532, 11.0908, 7.922], [3.1688, 9.5064, 9.5064], [4.7532, 11.0908, 11.0908], [6.3376, 0.0, 0.0], [7.922, 1.5844, 1.5844], [6.3376, 0.0, 3.1688], [7.922, 1.5844, 4.7532], [6.3376, 0.0, 6.3376], [7.922, 1.5844, 7.922], [6.3376, 0.0, 9.5064], [7.922, 1.5844, 11.0908], [6.3376, 3.1688, 0.0], [7.922, 4.7532, 1.5844], [6.3376, 3.1688, 3.1688], [7.922, 4.7532, 4.7532], [6.3376, 3.1688, 6.3376], [7.922, 4.7532, 7.922], [6.3376, 3.1688, 9.5064], [7.922, 4.7532, 11.0908], [6.3376, 6.3376, 0.0], [7.922, 7.922, 1.5844], [6.3376, 6.3376, 3.1688], [7.922, 7.922, 4.7532], [6.3376, 6.3376, 6.3376], [7.922, 7.922, 7.922], [6.3376, 6.3376, 9.5064], [7.922, 7.922, 11.0908], [6.3376, 9.5064, 0.0], [7.922, 11.0908, 1.5844], [6.3376, 9.5064, 3.1688], [7.922, 11.0908, 4.7532], [6.3376, 9.5064, 6.3376], [7.922, 11.0908, 7.922], [6.3376, 9.5064, 9.5064], [7.922, 11.0908, 11.0908], [9.5064, 0.0, 0.0], [11.0908, 1.5844, 1.5844], [9.5064, 0.0, 3.1688], [11.0908, 1.5844, 4.7532], [9.5064, 0.0, 6.3376], [11.0908, 1.5844, 7.922], [9.5064, 0.0, 9.5064], [11.0908, 1.5844, 11.0908], [9.5064, 3.1688, 0.0], [11.0908, 4.7532, 1.5844], [9.5064, 3.1688, 3.1688], [11.0908, 4.7532, 4.7532], [9.5064, 3.1688, 6.3376], [11.0908, 4.7532, 7.922], [9.5064, 3.1688, 9.5064], [11.0908, 4.7532, 11.0908], [9.5064, 6.3376, 0.0], [11.0908, 7.922, 1.5844], [9.5064, 6.3376, 3.1688], [11.0908, 7.922, 4.7532], [9.5064, 6.3376, 6.3376], [11.0908, 7.922, 7.922], [9.5064, 6.3376, 9.5064], [11.0908, 7.922, 11.0908], [9.5064, 9.5064, 0.0], [11.0908, 11.0908, 1.5844], [9.5064, 9.5064, 3.1688], [11.0908, 11.0908, 4.7532], [9.5064, 9.5064, 6.3376], [11.0908, 11.0908, 7.922], [9.5064, 9.5064, 9.5064], [11.0908, 11.0908, 11.0908]]}, "relaxed_by_dft_angstrom": {"symbols": ["W", "W", "W", "W", "W", "W", "W", "W", "W", "W", "W", "W", "W", "W", "W", "W", "W", "W", "W", "W", "W", "W", "W", "W", "W", "W", "W", "W", "W", "W", "W", "W", "W", "W", "W", "W", "W", "W", "W", "W", "W", "W", "W", "W", "W", "W", "W", "W", "W", "W", "W", "W", "W", "W", "W", "W", "W", "W", "W", "W", "W", "W", "W", "W", "W", "W", "W", "W", "W", "W", "W", "W", "W", "W", "W", "W", "W", "W", "W", "W", "W", "W", "W", "W", "W", "W", "W", "W", "W", "W", "W", "W", "W", "W", "W", "W", "W", "W", "W", "W", "W", "W", "W", "W", "W", "W", "W", "W", "W", "W", "W", "W", "W", "W", "W", "W", "W", "W", "W", "W", "W", "W", "W", "W", "W", "W", "W", "W"], "cell": [[12.6752, 0.0, 0.0], [0.0, 12.6752, 0.0], [0.0, 0.0, 12.6752]], "positions": [[-0.0, -0.0, -0.0], [1.5844, 1.5844, 1.5844], [-0.0, -0.0, 3.1688], [1.5844, 1.5844, 4.7532], [-0.0, -0.0, 6.3376], [1.5844, 1.5844, 7.922], [-0.0, -0.0, 9.5064], [1.5844, 1.5844, 11.0908], [-0.0, 3.1688, -0.0], [1.5844, 4.7532, 1.5844], [-0.0, 3.1688, 3.1688], [1.5844, 4.7532, 4.7532], [-0.0, 3.1688, 6.3376], [1.5844, 4.7532, 7.922], [-0.0, 3.1688, 9.5064], [1.5844, 4.7532, 11.0908], [-0.0, 6.3376, -0.0], [1.5844, 7.922, 1.5844], [-0.0, 6.3376, 3.1688], [1.5844, 7.922, 4.7532], [-0.0, 6.3376, 6.3376], [1.5844, 7.922, 7.922], [-0.0, 6.3376, 9.5064], [1.5844, 7.922, 11.0908], [-0.0, 9.5064, -0.0], [1.5844, 11.0908, 1.5844], [-0.0, 9.5064, 3.1688], [1.5844, 11.0908, 4.7532], [-0.0, 9.5064, 6.3376], [1.5844, 11.0908, 7.922], [-0.0, 9.5064, 9.5064], [1.5844, 11.0908, 11.0908], [3.1688, -0.0, -0.0], [4.7532, 1.5844, 1.5844], [3.1688, -0.0, 3.1688], [4.7532, 1.5844, 4.7532], [3.1688, -0.0, 6.3376], [4.7532, 1.5844, 7.922], [3.1688, -0.0, 9.5064], [4.7532, 1.5844, 11.0908], [3.1688, 3.1688, -0.0], [4.7532, 4.7532, 1.5844], [3.1688, 3.1688, 3.1688], [4.7532, 4.7532, 4.7532], [3.1688, 3.1688, 6.3376], [4.7532, 4.7532, 7.922], [3.1688, 3.1688, 9.5064], [4.7532, 4.7532, 11.0908], [3.1688, 6.3376, -0.0], [4.7532, 7.922, 1.5844], [3.1688, 6.3376, 3.1688], [4.7532, 7.922, 4.7532], [3.1688, 6.3376, 6.3376], [4.7532, 7.922, 7.922], [3.1688, 6.3376, 9.5064], [4.7532, 7.922, 11.0908], [3.1688, 9.5064, -0.0], [4.7532, 11.0908, 1.5844], [3.1688, 9.5064, 3.1688], [4.7532, 11.0908, 4.7532], [3.1688, 9.5064, 6.3376], [4.7532, 11.0908, 7.922], [3.1688, 9.5064, 9.5064], [4.7532, 11.0908, 11.0908], [6.3376, -0.0, -0.0], [7.922, 1.5844, 1.5844], [6.3376, -0.0, 3.1688], [7.922, 1.5844, 4.7532], [6.3376, -0.0, 6.3376], [7.922, 1.5844, 7.922], [6.3376, -0.0, 9.5064], [7.922, 1.5844, 11.0908], [6.3376, 3.1688, -0.0], [7.922, 4.7532, 1.5844], [6.3376, 3.1688, 3.1688], [7.922, 4.7532, 4.7532], [6.3376, 3.1688, 6.3376], [7.922, 4.7532, 7.922], [6.3376, 3.1688, 9.5064], [7.922, 4.7532, 11.0908], [6.3376, 6.3376, -0.0], [7.922, 7.922, 1.5844], [6.3376, 6.3376, 3.1688], [7.922, 7.922, 4.7532], [6.3376, 6.3376, 6.3376], [7.922, 7.922, 7.922], [6.3376, 6.3376, 9.5064], [7.922, 7.922, 11.0908], [6.3376, 9.5064, -0.0], [7.922, 11.0908, 1.5844], [6.3376, 9.5064, 3.1688], [7.922, 11.0908, 4.7532], [6.3376, 9.5064, 6.3376], [7.922, 11.0908, 7.922], [6.3376, 9.5064, 9.5064], [7.922, 11.0908, 11.0908], [9.5064, -0.0, -0.0], [11.0908, 1.5844, 1.5844], [9.5064, -0.0, 3.1688], [11.0908, 1.5844, 4.7532], [9.5064, -0.0, 6.3376], [11.0908, 1.5844, 7.922], [9.5064, -0.0, 9.5064], [11.0908, 1.5844, 11.0908], [9.5064, 3.1688, -0.0], [11.0908, 4.7532, 1.5844], [9.5064, 3.1688, 3.1688], [11.0908, 4.7532, 4.7532], [9.5064, 3.1688, 6.3376], [11.0908, 4.7532, 7.922], [9.5064, 3.1688, 9.5064], [11.0908, 4.7532, 11.0908], [9.5064, 6.3376, -0.0], [11.0908, 7.922, 1.5844], [9.5064, 6.3376, 3.1688], [11.0908, 7.922, 4.7532], [9.5064, 6.3376, 6.3376], [11.0908, 7.922, 7.922], [9.5064, 6.3376, 9.5064], [11.0908, 7.922, 11.0908], [9.5064, 9.5064, -0.0], [11.0908, 11.0908, 1.5844], [9.5064, 9.5064, 3.1688], [11.0908, 11.0908, 4.7532], [9.5064, 9.5064, 6.3376], [11.0908, 11.0908, 7.922], [9.5064, 9.5064, 9.5064], [11.0908, 11.0908, 11.0908]]}}, {"cell": "grain with one B", "site": "interstitial, 6 neighbours at 1.97–2.21 Å and the next at 3.55", "energy_from_the_grain_eV": 0.0, "k_mesh": [6, 6, 6], "energy_eV": -1331008.2366480534, "stress_GPa": [[-2.4911, 0.0, -0.0], [0.0, -0.9755, -0.0], [-0.0, -0.0, -0.9755]], "total_site_moment_bohr_magnetons": 0.0, "start_made_by": "relaxation in the learned potential PET-OMat", "start_angstrom": {"symbols": ["W", "W", "W", "W", "W", "W", "W", "W", "W", "W", "W", "W", "W", "W", "W", "W", "W", "W", "W", "W", "W", "W", "W", "W", "W", "W", "W", "W", "W", "W", "W", "W", "W", "W", "W", "W", "W", "W", "W", "W", "W", "W", "W", "W", "W", "W", "W", "W", "W", "W", "W", "W", "W", "W", "W", "W", "W", "W", "W", "W", "W", "W", "W", "W", "W", "W", "W", "W", "W", "W", "W", "W", "W", "W", "W", "W", "W", "W", "W", "W", "W", "W", "W", "W", "W", "W", "W", "W", "W", "W", "W", "W", "W", "W", "W", "W", "W", "W", "W", "W", "W", "W", "W", "W", "W", "W", "W", "W", "W", "W", "W", "W", "W", "W", "W", "W", "W", "W", "W", "W", "W", "W", "W", "W", "W", "W", "W", "W", "B"], "cell": [[12.6752, 0.0, 0.0], [0.0, 12.6752, 0.0], [0.0, 0.0, 12.6752]], "positions": [[-0.384754, 0.001288, 0.004482], [1.585045, 1.558126, 1.561319], [-0.017975, 0.001288, 3.173867], [1.585045, 1.581285, 4.747693], [0.003945, 0.001288, 6.342082], [1.585045, 1.581285, 7.93647], [-0.017975, 0.001288, 9.510297], [1.585045, 1.558126, 11.122844], [-0.017975, 3.170673, 0.004482], [1.585045, 4.744499, 1.584479], [-0.000496, 3.172625, 3.175818], [1.585045, 4.752424, 4.755618], [0.004306, 3.168701, 6.342082], [1.585045, 4.752424, 7.928545], [-0.000496, 3.172625, 9.508345], [1.585045, 4.744499, 11.099685], [0.003945, 6.338888, 0.004482], [1.585045, 7.933277, 1.584479], [0.004306, 6.338888, 3.171895], [1.585045, 7.925351, 4.755618], [0.004795, 6.338888, 6.342082], [1.585045, 7.925351, 7.928545], [0.004306, 6.338888, 9.512268], [1.585045, 7.933277, 11.099685], [-0.017975, 9.507103, 0.004482], [1.585045, 11.11965, 1.561319], [-0.000496, 9.505151, 3.175818], [1.585045, 11.096491, 4.747693], [0.004306, 9.509074, 6.342082], [1.585045, 11.096491, 7.93647], [-0.000496, 9.505151, 9.508345], [1.585045, 11.11965, 11.122844], [3.554844, 0.001288, 0.004482], [4.806866, 1.621594, 1.624788], [3.188065, 0.001288, 3.173867], [4.753853, 1.58805, 4.764381], [3.166145, 0.001288, 6.342082], [4.753853, 1.58805, 7.919782], [3.188065, 0.001288, 9.510297], [4.806866, 1.621594, 11.059375], [3.188065, 3.170673, 0.004482], [4.753853, 4.761188, 1.591244], [3.170586, 3.172625, 3.175818], [4.748952, 4.75658, 4.759773], [3.165784, 3.168701, 6.342082], [4.748952, 4.75658, 7.92439], [3.170586, 3.172625, 9.508345], [4.753853, 4.761188, 11.092919], [3.166145, 6.338888, 0.004482], [4.753853, 7.916588, 1.591244], [3.165784, 6.338888, 3.171895], [4.748952, 7.921196, 4.759773], [3.165295, 6.338888, 6.342082], [4.748952, 7.921196, 7.92439], [3.165784, 6.338888, 9.512268], [4.753853, 7.916588, 11.092919], [3.188065, 9.507103, 0.004482], [4.806866, 11.056181, 1.624788], [3.170586, 9.505151, 3.175818], [4.753853, 11.089725, 4.764381], [3.165784, 9.509074, 6.342082], [4.753853, 11.089725, 7.919782], [3.170586, 9.505151, 9.508345], [4.806866, 11.056181, 11.059375], [6.406829, 0.001288, 0.004482], [7.922645, 1.598363, 1.601557], [6.352388, 0.001288, 3.189689], [7.922645, 1.591182, 4.767039], [6.337397, 0.001288, 6.342082], [7.922645, 1.591182, 7.917124], [6.352388, 0.001288, 9.494475], [7.922645, 1.598363, 11.082606], [6.352388, 3.186495, 0.004482], [7.922645, 4.763846, 1.594376], [6.344914, 3.184912, 3.188105], [7.922645, 4.760101, 4.763295], [6.335025, 3.173157, 6.342082], [7.922645, 4.760101, 7.920868], [6.344914, 3.184912, 9.496058], [7.922645, 4.763846, 11.089787], [6.337397, 6.338888, 0.004482], [7.922645, 7.91393, 1.594376], [6.335025, 6.338888, 3.176351], [7.922645, 7.917674, 4.763295], [6.334349, 6.338888, 6.342082], [7.922645, 7.917674, 7.920868], [6.335025, 6.338888, 9.507812], [7.922645, 7.91393, 11.089787], [6.352388, 9.491281, 0.004482], [7.922645, 11.079412, 1.601557], [6.344914, 9.492864, 3.188105], [7.922645, 11.086593, 4.767039], [6.335025, 9.504619, 6.342082], [7.922645, 11.086593, 7.917124], [6.344914, 9.492864, 9.496058], [7.922645, 11.079412, 11.082606], [9.438461, 0.001288, 0.004482], [11.038424, 1.621594, 1.624788], [9.492903, 0.001288, 3.189689], [11.091438, 1.58805, 4.764381], [9.507893, 0.001288, 6.342082], [11.091438, 1.58805, 7.919782], [9.492903, 0.001288, 9.494475], [11.038424, 1.621594, 11.059375], [9.492903, 3.186495, 0.004482], [11.091438, 4.761188, 1.591244], [9.500376, 3.184912, 3.188105], [11.096338, 4.75658, 4.759773], [9.510265, 3.173157, 6.342082], [11.096338, 4.75658, 7.92439], [9.500376, 3.184912, 9.496058], [11.091438, 4.761188, 11.092919], [9.507893, 6.338888, 0.004482], [11.091438, 7.916588, 1.591244], [9.510265, 6.338888, 3.176351], [11.096338, 7.921196, 4.759773], [9.510941, 6.338888, 6.342082], [11.096338, 7.921196, 7.92439], [9.510265, 6.338888, 9.507812], [11.091438, 7.916588, 11.092919], [9.492903, 9.491281, 0.004482], [11.038424, 11.056181, 1.624788], [9.500376, 9.492864, 3.188105], [11.091438, 11.089725, 4.764381], [9.510265, 9.504619, 6.342082], [11.091438, 11.089725, 7.919782], [9.500376, 9.492864, 9.496058], [11.038424, 11.056181, 11.059375], [1.585045, 0.001288, 0.004482]]}, "relaxed_by_dft_angstrom": {"symbols": ["W", "W", "W", "W", "W", "W", "W", "W", "W", "W", "W", "W", "W", "W", "W", "W", "W", "W", "W", "W", "W", "W", "W", "W", "W", "W", "W", "W", "W", "W", "W", "W", "W", "W", "W", "W", "W", "W", "W", "W", "W", "W", "W", "W", "W", "W", "W", "W", "W", "W", "W", "W", "W", "W", "W", "W", "W", "W", "W", "W", "W", "W", "W", "W", "W", "W", "W", "W", "W", "W", "W", "W", "W", "W", "W", "W", "W", "W", "W", "W", "W", "W", "W", "W", "W", "W", "W", "W", "W", "W", "W", "W", "W", "W", "W", "W", "W", "W", "W", "W", "W", "W", "W", "W", "W", "W", "W", "W", "W", "W", "W", "W", "W", "W", "W", "W", "W", "W", "W", "W", "W", "W", "W", "W", "W", "W", "W", "W", "B"], "cell": [[12.6752, 0.0, 0.0], [0.0, 12.6752, 0.0], [0.0, 0.0, 12.6752]], "positions": [[-0.380054, 0.001288, 0.004482], [1.585045, 1.566581, 1.569775], [-0.0198, 0.001288, 3.173053], [1.585045, 1.582403, 4.750539], [0.0026, 0.001288, 6.342082], [1.585045, 1.582403, 7.933624], [-0.0198, 0.001288, 9.51111], [1.585045, 1.566581, 11.114389], [-0.0198, 3.169859, 0.004482], [1.585045, 4.747345, 1.585597], [-0.001064, 3.173323, 3.176517], [1.585045, 4.752632, 4.755826], [0.002824, 3.169721, 6.342082], [1.585045, 4.752632, 7.928337], [-0.001064, 3.173323, 9.507647], [1.585045, 4.747345, 11.098566], [0.0026, 6.338888, 0.004482], [1.585045, 7.930431, 1.585597], [0.002824, 6.338888, 3.172914], [1.585045, 7.925143, 4.755826], [0.005366, 6.338888, 6.342082], [1.585045, 7.925143, 7.928337], [0.002824, 6.338888, 9.511249], [1.585045, 7.930431, 11.098566], [-0.0198, 9.507917, 0.004482], [1.585045, 11.111195, 1.569775], [-0.001064, 9.504453, 3.176517], [1.585045, 11.095373, 4.750539], [0.002824, 9.508055, 6.342082], [1.585045, 11.095373, 7.933624], [-0.001064, 9.504453, 9.507647], [1.585045, 11.111195, 11.114389], [3.550144, 0.001288, 0.004482], [4.804406, 1.623714, 1.626908], [3.18989, 0.001288, 3.173053], [4.754063, 1.587803, 4.764812], [3.167491, 0.001288, 6.342082], [4.754063, 1.587803, 7.919351], [3.18989, 0.001288, 9.51111], [4.804406, 1.623714, 11.057255], [3.18989, 3.169859, 0.004482], [4.754063, 4.761618, 1.590997], [3.171155, 3.173323, 3.176517], [4.749566, 4.756968, 4.760162], [3.167266, 3.169721, 6.342082], [4.749566, 4.756968, 7.924002], [3.171155, 3.173323, 9.507647], [4.754063, 4.761618, 11.093166], [3.167491, 6.338888, 0.004482], [4.754063, 7.916158, 1.590997], [3.167266, 6.338888, 3.172914], [4.749566, 7.920808, 4.760162], [3.164724, 6.338888, 6.342082], [4.749566, 7.920808, 7.924002], [3.167266, 6.338888, 9.511249], [4.754063, 7.916158, 11.093166], [3.18989, 9.507917, 0.004482], [4.804406, 11.054061, 1.626908], [3.171155, 9.504453, 3.176517], [4.754063, 11.089972, 4.764812], [3.167266, 9.508055, 6.342082], [4.754063, 11.089972, 7.919351], [3.171155, 9.504453, 9.507647], [4.804406, 11.054061, 11.057255], [6.398277, 0.001288, 0.004482], [7.922645, 1.59785, 1.601044], [6.353404, 0.001288, 3.188249], [7.922645, 1.591437, 4.766831], [6.337331, 0.001288, 6.342082], [7.922645, 1.591437, 7.917332], [6.353404, 0.001288, 9.495915], [7.922645, 1.59785, 11.083119], [6.353404, 3.185055, 0.004482], [7.922645, 4.763637, 1.594631], [6.344796, 3.185571, 3.188765], [7.922645, 4.759603, 4.762797], [6.335927, 3.173796, 6.342082], [7.922645, 4.759603, 7.921367], [6.344796, 3.185571, 9.495399], [7.922645, 4.763637, 11.089533], [6.337331, 6.338888, 0.004482], [7.922645, 7.914139, 1.594631], [6.335927, 6.338888, 3.17699], [7.922645, 7.918173, 4.762797], [6.333722, 6.338888, 6.342082], [7.922645, 7.918173, 7.921367], [6.335927, 6.338888, 9.507174], [7.922645, 7.914139, 11.089533], [6.353404, 9.492721, 0.004482], [7.922645, 11.079926, 1.601044], [6.344796, 9.492205, 3.188765], [7.922645, 11.086339, 4.766831], [6.335927, 9.50398, 6.342082], [7.922645, 11.086339, 7.917332], [6.344796, 9.492205, 9.495399], [7.922645, 11.079926, 11.083119], [9.447014, 0.001288, 0.004482], [11.040885, 1.623714, 1.626908], [9.491886, 0.001288, 3.188249], [11.091227, 1.587803, 4.764812], [9.507959, 0.001288, 6.342082], [11.091227, 1.587803, 7.919351], [9.491886, 0.001288, 9.495915], [11.040885, 1.623714, 11.057255], [9.491886, 3.185055, 0.004482], [11.091227, 4.761618, 1.590997], [9.500494, 3.185571, 3.188765], [11.095724, 4.756968, 4.760162], [9.509364, 3.173796, 6.342082], [11.095724, 4.756968, 7.924002], [9.500494, 3.185571, 9.495399], [11.091227, 4.761618, 11.093166], [9.507959, 6.338888, 0.004482], [11.091227, 7.916158, 1.590997], [9.509364, 6.338888, 3.17699], [11.095724, 7.920808, 4.760162], [9.511568, 6.338888, 6.342082], [11.095724, 7.920808, 7.924002], [9.509364, 6.338888, 9.507174], [11.091227, 7.916158, 11.093166], [9.491886, 9.492721, 0.004482], [11.040885, 11.054061, 1.626908], [9.500494, 9.492205, 3.188765], [11.091227, 11.089972, 4.764812], [9.509364, 9.50398, 6.342082], [11.091227, 11.089972, 7.919351], [9.500494, 9.492205, 9.495399], [11.040885, 11.054061, 11.057255], [1.585045, 0.001288, 0.004482]]}}, {"cell": "grain with one B", "site": "in place of one W, 5 neighbours at 2.35–2.43 Å and the next at 3.24", "energy_from_the_grain_eV": 0.632, "k_mesh": [6, 6, 6], "energy_eV": -1320610.343415521, "stress_GPa": [[0.5151, 0.0, -0.0], [0.0, 0.8615, -0.0], [-0.0, -0.0, 0.8615]], "total_site_moment_bohr_magnetons": 0.0, "start_made_by": "relaxation in the learned potential PET-OMat", "start_angstrom": {"symbols": ["B", "W", "W", "W", "W", "W", "W", "W", "W", "W", "W", "W", "W", "W", "W", "W", "W", "W", "W", "W", "W", "W", "W", "W", "W", "W", "W", "W", "W", "W", "W", "W", "W", "W", "W", "W", "W", "W", "W", "W", "W", "W", "W", "W", "W", "W", "W", "W", "W", "W", "W", "W", "W", "W", "W", "W", "W", "W", "W", "W", "W", "W", "W", "W", "W", "W", "W", "W", "W", "W", "W", "W", "W", "W", "W", "W", "W", "W", "W", "W", "W", "W", "W", "W", "W", "W", "W", "W", "W", "W", "W", "W", "W", "W", "W", "W", "W", "W", "W", "W", "W", "W", "W", "W", "W", "W", "W", "W", "W", "W", "W", "W", "W", "W", "W", "W", "W", "W", "W", "W", "W", "W", "W", "W", "W", "W", "W", "W"], "cell": [[12.6752, 0.0, 0.0], [0.0, 12.6752, 0.0], [0.0, 0.0, 12.6752]], "positions": [[0.823272, 0.001355, 0.004553], [1.564194, 1.554332, 1.557529], [-0.019173, 0.001355, 3.152886], [1.577731, 1.585482, 4.753055], [-0.007033, 0.001355, 6.342153], [1.577731, 1.585482, 7.931251], [-0.019173, 0.001355, 9.53142], [1.564194, 1.554332, 11.126777], [-0.019173, 3.149688, 0.004553], [1.577731, 4.749857, 1.58868], [-0.006663, 3.159855, 3.163053], [1.574229, 4.751514, 4.754712], [-0.007661, 3.168175, 6.342153], [1.574229, 4.751514, 7.929594], [-0.006663, 3.159855, 9.521253], [1.577731, 4.749857, 11.095627], [-0.007033, 6.338955, 0.004553], [1.577731, 7.928054, 1.58868], [-0.007661, 6.338955, 3.171373], [1.574229, 7.926397, 4.754712], [-0.006324, 6.338955, 6.342153], [1.574229, 7.926397, 7.929594], [-0.007661, 6.338955, 9.512933], [1.577731, 7.928054, 11.095627], [-0.019173, 9.528222, 0.004553], [1.564194, 11.123579, 1.557529], [-0.006663, 9.518056, 3.163053], [1.577731, 11.092429, 4.753055], [-0.007661, 9.509736, 6.342153], [1.577731, 11.092429, 7.931251], [-0.006663, 9.518056, 9.521253], [1.564194, 11.123579, 11.126777], [3.221825, 0.001355, 0.004553], [4.750788, 1.590445, 1.593643], [3.158514, 0.001355, 3.168123], [4.745808, 1.585221, 4.757346], [3.159807, 0.001355, 6.342153], [4.745808, 1.585221, 7.926961], [3.158514, 0.001355, 9.516183], [4.750788, 1.590445, 11.090664], [3.158514, 3.164925, 0.004553], [4.745808, 4.754148, 1.588418], [3.157225, 3.165718, 3.168916], [4.744561, 4.754116, 4.757314], [3.158602, 3.168141, 6.342153], [4.744561, 4.754116, 7.926993], [3.157225, 3.165718, 9.515391], [4.745808, 4.754148, 11.095888], [3.159807, 6.338955, 0.004553], [4.745808, 7.923763, 1.588418], [3.158602, 6.338955, 3.171339], [4.744561, 7.923795, 4.757314], [3.161143, 6.338955, 6.342153], [4.744561, 7.923795, 7.926993], [3.158602, 6.338955, 9.512967], [4.745808, 7.923763, 11.095888], [3.158514, 9.512985, 0.004553], [4.750788, 11.087466, 1.593643], [3.157225, 9.512193, 3.168916], [4.745808, 11.09269, 4.757346], [3.158602, 9.509769, 6.342153], [4.745808, 11.09269, 7.926961], [3.157225, 9.512193, 9.515391], [4.750788, 11.087466, 11.090664], [6.342098, 0.001355, 0.004553], [7.912646, 1.5863, 1.589497], [6.33189, 0.001355, 3.174427], [7.919808, 1.584673, 4.755397], [6.331916, 0.001355, 6.342153], [7.919808, 1.584673, 7.928909], [6.33189, 0.001355, 9.509879], [7.912646, 1.5863, 11.094809], [6.33189, 3.171229, 0.004553], [7.919808, 4.7522, 1.58787], [6.33345, 3.171216, 3.174413], [7.91674, 4.753999, 4.757197], [6.330449, 3.170339, 6.342153], [7.91674, 4.753999, 7.927109], [6.33345, 3.171216, 9.509893], [7.919808, 4.7522, 11.096436], [6.331916, 6.338955, 0.004553], [7.919808, 7.925711, 1.58787], [6.330449, 6.338955, 3.173537], [7.91674, 7.923911, 4.757197], [6.332619, 6.338955, 6.342153], [7.91674, 7.923911, 7.927109], [6.330449, 6.338955, 9.51077], [7.919808, 7.925711, 11.096436], [6.33189, 9.506682, 0.004553], [7.912646, 11.091611, 1.589497], [6.33345, 9.506695, 3.174413], [7.919808, 11.093238, 4.755397], [6.330449, 9.507572, 6.342153], [7.919808, 11.093238, 7.928909], [6.33345, 9.506695, 9.509893], [7.912646, 11.091611, 11.094809], [9.519741, 0.001355, 0.004553], [11.092495, 1.568193, 1.571391], [9.504828, 0.001355, 3.165581], [11.085331, 1.584101, 4.75774], [9.501034, 0.001355, 6.342153], [11.085331, 1.584101, 7.926566], [9.504828, 0.001355, 9.518726], [11.092495, 1.568193, 11.112915], [9.504828, 3.162383, 0.004553], [11.085331, 4.754542, 1.587299], [9.510039, 3.160764, 3.163962], [11.085484, 4.75144, 4.754638], [9.500547, 3.16969, 6.342153], [11.085484, 4.75144, 7.929668], [9.510039, 3.160764, 9.520344], [11.085331, 4.754542, 11.097007], [9.501034, 6.338955, 0.004553], [11.085331, 7.923368, 1.587299], [9.500547, 6.338955, 3.172888], [11.085484, 7.926471, 4.754638], [9.501707, 6.338955, 6.342153], [11.085484, 7.926471, 7.929668], [9.500547, 6.338955, 9.511418], [11.085331, 7.923368, 11.097007], [9.504828, 9.515528, 0.004553], [11.092495, 11.109717, 1.571391], [9.510039, 9.517147, 3.163962], [11.085331, 11.09381, 4.75774], [9.500547, 9.508221, 6.342153], [11.085331, 11.09381, 7.926566], [9.510039, 9.517147, 9.520344], [11.092495, 11.109717, 11.112915]]}, "relaxed_by_dft_angstrom": {"symbols": ["B", "W", "W", "W", "W", "W", "W", "W", "W", "W", "W", "W", "W", "W", "W", "W", "W", "W", "W", "W", "W", "W", "W", "W", "W", "W", "W", "W", "W", "W", "W", "W", "W", "W", "W", "W", "W", "W", "W", "W", "W", "W", "W", "W", "W", "W", "W", "W", "W", "W", "W", "W", "W", "W", "W", "W", "W", "W", "W", "W", "W", "W", "W", "W", "W", "W", "W", "W", "W", "W", "W", "W", "W", "W", "W", "W", "W", "W", "W", "W", "W", "W", "W", "W", "W", "W", "W", "W", "W", "W", "W", "W", "W", "W", "W", "W", "W", "W", "W", "W", "W", "W", "W", "W", "W", "W", "W", "W", "W", "W", "W", "W", "W", "W", "W", "W", "W", "W", "W", "W", "W", "W", "W", "W", "W", "W", "W", "W"], "cell": [[12.6752, 0.0, 0.0], [0.0, 12.6752, 0.0], [0.0, 0.0, 12.6752]], "positions": [[0.769165, 0.001355, 0.004553], [1.574666, 1.563248, 1.566446], [-0.021208, 0.001355, 3.14654], [1.579052, 1.584787, 4.755454], [-0.005711, 0.001355, 6.342153], [1.579052, 1.584787, 7.928852], [-0.021208, 0.001355, 9.537766], [1.574666, 1.563248, 11.11786], [-0.021208, 3.143342, 0.004553], [1.579052, 4.752256, 1.587985], [-0.007403, 3.161777, 3.164975], [1.575834, 4.752167, 4.755365], [-0.008, 3.169471, 6.342153], [1.575834, 4.752167, 7.928941], [-0.007403, 3.161777, 9.519332], [1.579052, 4.752256, 11.096321], [-0.005711, 6.338955, 0.004553], [1.579052, 7.925655, 1.587985], [-0.008, 6.338955, 3.172669], [1.575834, 7.925744, 4.755365], [-0.005567, 6.338955, 6.342153], [1.575834, 7.925744, 7.928941], [-0.008, 6.338955, 9.511637], [1.579052, 7.925655, 11.096321], [-0.021208, 9.534569, 0.004553], [1.574666, 11.114662, 1.566446], [-0.007403, 9.516134, 3.164975], [1.579052, 11.093124, 4.755454], [-0.008, 9.508439, 6.342153], [1.579052, 11.093124, 7.928852], [-0.007403, 9.516134, 9.519332], [1.574666, 11.114662, 11.11786], [3.200263, 0.001355, 0.004553], [4.75175, 1.589822, 1.59302], [3.158752, 0.001355, 3.168454], [4.746114, 1.58604, 4.757772], [3.162901, 0.001355, 6.342153], [4.746114, 1.58604, 7.926534], [3.158752, 0.001355, 9.515853], [4.75175, 1.589822, 11.091286], [3.158752, 3.165256, 0.004553], [4.746114, 4.754574, 1.589238], [3.161049, 3.167651, 3.170849], [4.746962, 4.753905, 4.757102], [3.15849, 3.167992, 6.342153], [4.746962, 4.753905, 7.927204], [3.161049, 3.167651, 9.513457], [4.746114, 4.754574, 11.095068], [3.162901, 6.338955, 0.004553], [4.746114, 7.923336, 1.589238], [3.15849, 6.338955, 3.17119], [4.746962, 7.924006, 4.757102], [3.164113, 6.338955, 6.342153], [4.746962, 7.924006, 7.927204], [3.15849, 6.338955, 9.513116], [4.746114, 7.923336, 11.095068], [3.158752, 9.512655, 0.004553], [4.75175, 11.088088, 1.59302], [3.161049, 9.510259, 3.170849], [4.746114, 11.091871, 4.757772], [3.15849, 9.509918, 6.342153], [4.746114, 11.091871, 7.926534], [3.161049, 9.510259, 9.513457], [4.75175, 11.088088, 11.091286], [6.338533, 0.001355, 0.004553], [7.910969, 1.585114, 1.588312], [6.329607, 0.001355, 3.174637], [7.920048, 1.584133, 4.755563], [6.331671, 0.001355, 6.342153], [7.920048, 1.584133, 7.928743], [6.329607, 0.001355, 9.509669], [7.910969, 1.585114, 11.095994], [6.329607, 3.171439, 0.004553], [7.920048, 4.752365, 1.587331], [6.333859, 3.170719, 3.173917], [7.919954, 4.754239, 4.757437], [6.329576, 3.171476, 6.342153], [7.919954, 4.754239, 7.92687], [6.333859, 3.170719, 9.51039], [7.920048, 4.752365, 11.096975], [6.331671, 6.338955, 0.004553], [7.920048, 7.925545, 1.587331], [6.329576, 6.338955, 3.174674], [7.919954, 7.923672, 4.757437], [6.335304, 6.338955, 6.342153], [7.919954, 7.923672, 7.92687], [6.329576, 6.338955, 9.509632], [7.920048, 7.925545, 11.096975], [6.329607, 9.506472, 0.004553], [7.910969, 11.092796, 1.588312], [6.333859, 9.507192, 3.173917], [7.920048, 11.093777, 4.755563], [6.329576, 9.506434, 6.342153], [7.920048, 11.093777, 7.928743], [6.333859, 9.507192, 9.51039], [7.910969, 11.092796, 11.095994], [9.523601, 0.001355, 0.004553], [11.084274, 1.579178, 1.582376], [9.500129, 0.001355, 3.167802], [11.089036, 1.582674, 4.760009], [9.5006, 0.001355, 6.342153], [11.089036, 1.582674, 7.924297], [9.500129, 0.001355, 9.516504], [11.084274, 1.579178, 11.10193], [9.500129, 3.164604, 0.004553], [11.089036, 4.756812, 1.585872], [9.511146, 3.161122, 3.16432], [11.087034, 4.751686, 4.754883], [9.499998, 3.16987, 6.342153], [11.087034, 4.751686, 7.929423], [9.511146, 3.161122, 9.519986], [11.089036, 4.756812, 11.098435], [9.5006, 6.338955, 0.004553], [11.089036, 7.921099, 1.585872], [9.499998, 6.338955, 3.173068], [11.087034, 7.926225, 4.754883], [9.501592, 6.338955, 6.342153], [11.087034, 7.926225, 7.929423], [9.499998, 6.338955, 9.511239], [11.089036, 7.921099, 11.098435], [9.500129, 9.513306, 0.004553], [11.084274, 11.098732, 1.582376], [9.511146, 9.516788, 3.16432], [11.089036, 11.095237, 4.760009], [9.499998, 9.508041, 6.342153], [11.089036, 11.095237, 7.924297], [9.511146, 9.516788, 9.519986], [11.084274, 11.098732, 11.10193]]}}, {"cell": "clean Σ3(111) tilt boundary", "k_mesh": [5, 5, 2], "energy_eV": -998118.0298213629, "stress_GPa": [[3.2011, 0.0045, -0.0], [0.0045, 3.2063, 0.0], [-0.0, 0.0, 0.6049]], "total_site_moment_bohr_magnetons": 0.0, "start_made_by": "relaxation in the learned potential PET-OMat", "start_angstrom": {"symbols": ["W", "W", "W", "W", "W", "W", "W", "W", "W", "W", "W", "W", "W", "W", "W", "W", "W", "W", "W", "W", "W", "W", "W", "W", "W", "W", "W", "W", "W", "W", "W", "W", "W", "W", "W", "W", "W", "W", "W", "W", "W", "W", "W", "W", "W", "W", "W", "W", "W", "W", "W", "W", "W", "W", "W", "W", "W", "W", "W", "W", "W", "W", "W", "W", "W", "W", "W", "W", "W", "W", "W", "W", "W", "W", "W", "W", "W", "W", "W", "W", "W", "W", "W", "W", "W", "W", "W", "W", "W", "W", "W", "W", "W", "W", "W", "W"], "cell": [[8.96272, -0.0, -0.0], [4.48136, 7.761943, -0.0], [-2.24068, 1.293657, 22.683283]], "positions": [[3.373783, 1.951391, 17.48035], [5.614534, 3.245007, 18.725477], [7.855053, 4.538757, 19.48855], [3.374066, 1.951228, 20.377689], [5.614447, 3.245057, 21.345914], [7.854928, 4.538829, 22.229298], [1.132801, 0.657908, 0.478503], [3.373283, 1.95168, 1.361887], [5.613664, 3.245509, 2.330112], [1.132676, 0.65798, 3.219251], [3.373195, 1.95173, 3.982324], [5.613946, 3.245346, 5.227451], [5.614208, 3.245195, 16.236951], [3.373164, 4.539063, 15.473301], [3.37325, 1.951699, 14.583852], [5.613972, 3.245331, 13.614098], [3.37338, 4.538938, 12.741907], [3.373524, 1.95154, 11.819066], [5.614205, 3.245197, 10.888735], [1.132989, 0.657799, 9.965894], [3.373757, 1.951406, 9.093703], [5.614479, 3.245039, 8.123949], [1.133206, 0.657674, 7.2345], [3.373521, 1.951542, 6.47085], [5.614463, 5.832362, 17.48035], [7.855214, 7.125979, 18.725477], [10.095733, 8.419729, 19.48855], [5.614745, 5.832199, 20.377689], [7.855127, 7.126029, 21.345914], [10.095608, 8.419801, 22.229298], [3.373481, 4.538879, 0.478503], [5.613963, 5.832651, 1.361887], [7.854344, 7.126481, 2.330112], [3.373356, 4.538952, 3.219251], [5.613875, 5.832702, 3.982324], [7.854626, 7.126318, 5.227451], [7.854888, 7.126167, 16.236951], [5.613844, 8.420034, 15.473301], [5.61393, 5.83267, 14.583852], [7.854652, 7.126303, 13.614098], [5.61406, 8.419909, 12.741907], [5.614204, 5.832512, 11.819066], [7.854885, 7.126169, 10.888735], [3.373669, 4.538771, 9.965894], [5.614437, 5.832377, 9.093703], [7.855159, 7.12601, 8.123949], [3.373886, 4.538646, 7.2345], [5.614201, 5.832514, 6.47085], [-1.107577, 1.951391, 17.48035], [1.133174, 3.245007, 18.725477], [3.373693, 4.538757, 19.48855], [-1.107294, 1.951228, 20.377689], [1.133087, 3.245057, 21.345914], [3.373568, 4.538829, 22.229298], [5.614161, 0.657908, 0.478503], [7.854642, 1.95168, 1.361887], [10.095024, 3.245509, 2.330112], [5.614036, 0.65798, 3.219251], [7.854555, 1.95173, 3.982324], [10.095306, 3.245346, 5.227451], [1.132848, 3.245195, 16.236951], [7.854524, 4.539063, 15.473301], [7.85461, 1.951699, 14.583852], [1.132612, 3.245331, 13.614098], [7.85474, 4.538938, 12.741907], [7.854884, 1.95154, 11.819066], [1.132845, 3.245197, 10.888735], [5.614349, 0.657799, 9.965894], [7.855117, 1.951406, 9.093703], [1.133119, 3.245039, 8.123949], [5.614566, 0.657674, 7.2345], [7.854881, 1.951542, 6.47085], [1.133103, 5.832362, 17.48035], [3.373854, 7.125979, 18.725477], [5.614373, 8.419729, 19.48855], [1.133386, 5.832199, 20.377689], [3.373767, 7.126029, 21.345914], [5.614248, 8.419801, 22.229298], [7.854841, 4.538879, 0.478503], [10.095322, 5.832651, 1.361887], [12.335704, 7.126481, 2.330112], [7.854716, 4.538952, 3.219251], [10.095235, 5.832702, 3.982324], [12.335986, 7.126318, 5.227451], [3.373528, 7.126167, 16.236951], [10.095204, 8.420034, 15.473301], [10.09529, 5.83267, 14.583852], [3.373292, 7.126303, 13.614098], [10.09542, 8.419909, 12.741907], [10.095564, 5.832512, 11.819066], [3.373525, 7.126169, 10.888735], [7.855029, 4.538771, 9.965894], [10.095797, 5.832377, 9.093703], [3.373799, 7.12601, 8.123949], [7.855245, 4.538646, 7.2345], [10.095561, 5.832514, 6.47085]]}, "relaxed_by_dft_angstrom": {"symbols": ["W", "W", "W", "W", "W", "W", "W", "W", "W", "W", "W", "W", "W", "W", "W", "W", "W", "W", "W", "W", "W", "W", "W", "W", "W", "W", "W", "W", "W", "W", "W", "W", "W", "W", "W", "W", "W", "W", "W", "W", "W", "W", "W", "W", "W", "W", "W", "W", "W", "W", "W", "W", "W", "W", "W", "W", "W", "W", "W", "W", "W", "W", "W", "W", "W", "W", "W", "W", "W", "W", "W", "W", "W", "W", "W", "W", "W", "W", "W", "W", "W", "W", "W", "W", "W", "W", "W", "W", "W", "W", "W", "W", "W", "W", "W", "W"], "cell": [[8.96272, 0.0, 0.0], [4.48136, 7.761943, 0.0], [-2.24068, 1.293657, 22.683283]], "positions": [[3.37345, 1.951583, 17.48807], [5.614173, 3.245215, 18.728719], [7.8549, 4.538845, 19.471028], [3.373553, 1.951524, 20.388191], [5.614162, 3.245222, 21.335154], [7.854886, 4.538853, 22.244527], [1.132843, 0.657884, 0.463274], [3.373567, 1.951516, 1.372647], [5.614177, 3.245213, 2.31961], [1.132829, 0.657892, 3.236773], [3.373556, 1.951522, 3.979082], [5.61428, 3.245154, 5.219731], [5.614155, 3.245226, 16.237531], [3.373458, 4.538893, 15.479676], [3.373469, 1.951572, 14.577424], [5.614112, 3.245251, 13.626086], [3.373487, 4.538876, 12.730171], [3.373558, 1.951521, 11.828872], [5.614171, 3.245217, 10.878929], [1.132883, 0.657861, 9.97763], [3.373617, 1.951486, 9.081715], [5.614261, 3.245165, 8.130377], [1.132911, 0.657844, 7.228125], [3.373575, 1.951511, 6.47027], [5.61413, 5.832555, 17.48807], [7.854853, 7.126187, 18.728719], [10.09558, 8.419817, 19.471028], [5.614233, 5.832495, 20.388191], [7.854842, 7.126193, 21.335154], [10.095566, 8.419825, 22.244527], [3.373523, 4.538855, 0.463274], [5.614247, 5.832487, 1.372647], [7.854857, 7.126185, 2.31961], [3.373509, 4.538863, 3.236773], [5.614236, 5.832494, 3.979082], [7.85496, 7.126125, 5.219731], [7.854835, 7.126198, 16.237531], [5.614138, 8.419864, 15.479676], [5.614149, 5.832544, 14.577424], [7.854792, 7.126222, 13.626086], [5.614167, 8.419848, 12.730171], [5.614238, 5.832492, 11.828872], [7.854851, 7.126188, 10.878929], [3.373563, 4.538832, 9.97763], [5.614297, 5.832458, 9.081715], [7.854941, 7.126136, 8.130377], [3.373591, 4.538816, 7.228125], [5.614255, 5.832483, 6.47027], [-1.10791, 1.951583, 17.48807], [1.132813, 3.245215, 18.728719], [3.37354, 4.538845, 19.471028], [-1.107807, 1.951524, 20.388191], [1.132802, 3.245222, 21.335154], [3.373526, 4.538853, 22.244527], [5.614203, 0.657884, 0.463274], [7.854927, 1.951516, 1.372647], [10.095537, 3.245213, 2.31961], [5.614189, 0.657892, 3.236773], [7.854916, 1.951522, 3.979082], [10.09564, 3.245154, 5.219731], [1.132795, 3.245226, 16.237531], [7.854818, 4.538893, 15.479676], [7.854829, 1.951572, 14.577424], [1.132752, 3.245251, 13.626086], [7.854847, 4.538876, 12.730171], [7.854918, 1.951521, 11.828872], [1.132811, 3.245217, 10.878929], [5.614243, 0.657861, 9.97763], [7.854977, 1.951486, 9.081715], [1.132901, 3.245165, 8.130377], [5.614271, 0.657844, 7.228125], [7.854935, 1.951511, 6.47027], [1.13277, 5.832555, 17.48807], [3.373493, 7.126187, 18.728719], [5.61422, 8.419817, 19.471028], [1.132873, 5.832495, 20.388191], [3.373482, 7.126193, 21.335154], [5.614206, 8.419825, 22.244527], [7.854883, 4.538855, 0.463274], [10.095607, 5.832487, 1.372647], [12.336217, 7.126185, 2.31961], [7.854869, 4.538863, 3.236773], [10.095596, 5.832494, 3.979082], [12.33632, 7.126125, 5.219731], [3.373475, 7.126198, 16.237531], [10.095498, 8.419864, 15.479676], [10.095509, 5.832544, 14.577424], [3.373432, 7.126222, 13.626086], [10.095527, 8.419848, 12.730171], [10.095598, 5.832492, 11.828872], [3.373491, 7.126188, 10.878929], [7.854923, 4.538832, 9.97763], [10.095657, 5.832458, 9.081715], [3.373581, 7.126136, 8.130377], [7.854951, 4.538816, 7.228125], [10.095615, 5.832483, 6.47027]]}}, {"cell": "Σ3(111) tilt boundary with one B", "site": "interstitial, 6 neighbours at 2.19–2.31 Å and the next at 3.28", "energy_from_the_grain_eV": -3.393, "k_mesh": [5, 5, 2], "energy_eV": -998275.7301155184, "stress_GPa": [[2.5181, -0.0676, -0.0134], [-0.0676, 2.6026, -0.0007], [-0.0134, -0.0007, -0.3706]], "total_site_moment_bohr_magnetons": 0.0, "start_made_by": "relaxation in the learned potential PET-OMat", "start_angstrom": {"symbols": ["W", "W", "W", "W", "W", "W", "W", "W", "W", "W", "W", "W", "W", "W", "W", "W", "W", "W", "W", "W", "W", "W", "W", "W", "W", "W", "W", "W", "W", "W", "W", "W", "W", "W", "W", "W", "W", "W", "W", "W", "W", "W", "W", "W", "W", "W", "W", "W", "W", "W", "W", "W", "W", "W", "W", "W", "W", "W", "W", "W", "W", "W", "W", "W", "W", "W", "W", "W", "W", "W", "W", "W", "W", "W", "W", "W", "W", "W", "W", "W", "W", "W", "W", "W", "W", "W", "W", "W", "W", "W", "W", "W", "W", "W", "W", "W", "B"], "cell": [[8.96272, 0.0, 0.0], [4.48136, 7.761943, 0.0], [-2.24068, 1.293657, 22.683283]], "positions": [[3.437453, 1.942994, 17.507299], [5.628241, 3.246292, 18.755504], [7.856743, 4.52356, 19.495261], [3.367755, 1.94461, 20.430092], [5.614736, 3.234894, 21.368661], [7.854203, 4.527785, 22.274668], [1.132665, 0.64835, 0.495413], [3.371633, 1.941148, 1.400162], [5.613036, 3.234948, 2.348678], [1.131605, 0.647856, 3.263654], [3.372332, 1.941058, 4.002613], [5.616809, 3.236617, 5.240591], [5.632353, 3.246418, 16.250861], [3.378958, 4.531065, 15.493357], [3.372695, 1.945208, 14.57617], [5.620167, 3.234532, 13.632019], [3.376699, 4.528715, 12.738857], [3.376553, 1.943913, 11.834379], [5.618727, 3.239156, 10.888875], [1.137241, 0.648663, 9.988825], [3.378058, 1.943188, 9.095243], [5.618951, 3.236458, 8.144589], [1.137228, 0.650107, 7.243807], [3.377395, 1.944017, 6.489463], [5.601645, 5.815356, 17.50642], [7.799308, 7.085142, 18.781814], [10.087035, 8.406218, 19.548976], [5.607096, 5.819561, 20.417278], [7.852649, 7.115952, 21.379445], [10.09568, 8.410781, 22.305528], [3.372976, 4.526519, 0.497777], [5.61638, 5.820576, 1.401392], [7.853237, 7.115438, 2.348697], [3.372218, 4.528182, 3.264018], [5.61338, 5.822213, 4.003558], [7.85733, 7.117646, 5.240565], [7.802725, 7.085381, 16.222783], [5.613755, 8.416683, 15.494232], [5.611634, 5.819501, 14.588405], [7.858259, 7.116431, 13.620612], [5.617853, 8.411389, 12.739083], [5.617624, 5.822313, 11.840094], [7.856746, 7.115251, 10.886839], [3.378431, 4.529931, 9.988989], [5.618772, 5.823797, 9.095789], [7.859851, 7.117956, 8.144071], [3.377807, 4.530739, 7.243884], [5.618244, 5.824586, 6.490545], [-1.086278, 1.952338, 17.507288], [1.138587, 3.239447, 18.752185], [3.374528, 4.531115, 19.496874], [-1.101901, 1.945921, 20.422687], [1.131315, 3.235494, 21.364776], [3.371125, 4.52814, 22.274824], [5.61138, 0.649355, 0.497769], [7.853565, 1.945622, 1.40136], [10.093839, 3.234695, 2.348687], [5.612345, 0.648091, 3.264003], [7.853954, 1.941347, 4.003056], [10.098308, 3.236363, 5.240588], [1.142856, 3.239586, 16.254137], [7.861712, 4.523634, 15.494267], [7.86603, 1.946106, 14.584426], [1.1366, 3.235673, 13.635873], [7.8597, 4.528341, 12.738993], [7.860391, 1.942719, 11.83677], [1.136755, 3.235464, 10.889973], [5.618841, 0.648858, 9.986517], [7.859474, 1.942765, 9.095573], [1.137517, 3.236702, 8.145074], [5.618481, 0.650034, 7.241392], [7.859338, 1.943835, 6.48975], [1.16738, 5.874333, 17.507482], [3.387716, 7.125243, 18.755116], [5.60899, 8.416471, 19.4954], [1.131583, 5.817188, 20.429996], [3.372361, 7.118685, 21.368674], [5.612385, 8.410877, 22.27438], [7.852532, 4.528106, 0.491437], [10.090997, 5.820643, 1.403204], [12.334894, 7.11572, 2.352113], [7.853423, 4.528725, 3.264217], [10.094345, 5.822122, 4.003659], [12.339113, 7.117537, 5.241483], [3.391577, 7.125257, 16.250426], [10.091469, 8.406633, 15.443603], [10.099548, 5.81716, 14.576508], [3.37725, 7.119094, 13.631594], [10.101227, 8.411218, 12.710303], [10.100914, 5.820799, 11.834473], [3.380915, 7.115139, 10.888996], [7.859261, 4.529663, 9.988759], [10.100479, 5.823549, 9.095363], [3.378008, 7.117963, 8.144789], [7.85928, 4.53077, 7.243768], [10.099774, 5.824236, 6.490094], [9.441757, 8.030288, 17.502407]]}, "relaxed_by_dft_angstrom": {"symbols": ["W", "W", "W", "W", "W", "W", "W", "W", "W", "W", "W", "W", "W", "W", "W", "W", "W", "W", "W", "W", "W", "W", "W", "W", "W", "W", "W", "W", "W", "W", "W", "W", "W", "W", "W", "W", "W", "W", "W", "W", "W", "W", "W", "W", "W", "W", "W", "W", "W", "W", "W", "W", "W", "W", "W", "W", "W", "W", "W", "W", "W", "W", "W", "W", "W", "W", "W", "W", "W", "W", "W", "W", "W", "W", "W", "W", "W", "W", "W", "W", "W", "W", "W", "W", "W", "W", "W", "W", "W", "W", "W", "W", "W", "W", "W", "W", "B"], "cell": [[8.96272, 0.0, 0.0], [4.48136, 7.761943, 0.0], [-2.24068, 1.293657, 22.683283]], "positions": [[3.433852, 1.932065, 17.507397], [5.633479, 3.248026, 18.751031], [7.861174, 4.526503, 19.491259], [3.365742, 1.951046, 20.425203], [5.621535, 3.234849, 21.369553], [7.857506, 4.531463, 22.273743], [1.135326, 0.649916, 0.49905], [3.374331, 1.942554, 1.39827], [5.614728, 3.236502, 2.352128], [1.134688, 0.649548, 3.264906], [3.374433, 1.941344, 4.002182], [5.614648, 3.235329, 5.243244], [5.631546, 3.249571, 16.251493], [3.376303, 4.529714, 15.492613], [3.365557, 1.948245, 14.577688], [5.620676, 3.232377, 13.630981], [3.374439, 4.528373, 12.740017], [3.374893, 1.9428, 11.833744], [5.615709, 3.236439, 10.892534], [1.134884, 0.646602, 9.986923], [3.374884, 1.942442, 9.094369], [5.615945, 3.235238, 8.139769], [1.133809, 0.647134, 7.242483], [3.373111, 1.94233, 6.488308], [5.605688, 5.817597, 17.506555], [7.809682, 7.090151, 18.781327], [10.088996, 8.406312, 19.570291], [5.609746, 5.820343, 20.420201], [7.851774, 7.1148, 21.382708], [10.096902, 8.411005, 22.296666], [3.376643, 4.53032, 0.499539], [5.616631, 5.824088, 1.398731], [7.856628, 7.116845, 2.350016], [3.376105, 4.528909, 3.264237], [5.618115, 5.82289, 4.007235], [7.855035, 7.115976, 5.241005], [7.807361, 7.088138, 16.227466], [5.614158, 8.414934, 15.49982], [5.609963, 5.818992, 14.584356], [7.853572, 7.114448, 13.619111], [5.616878, 8.408817, 12.740568], [5.612164, 5.820388, 11.837777], [7.854485, 7.115167, 10.88777], [3.374443, 4.528201, 9.986665], [5.614884, 5.821674, 9.096917], [7.855399, 7.115041, 8.138128], [3.374657, 4.528208, 7.241243], [5.613986, 5.822126, 6.491302], [-1.105092, 1.942703, 17.507143], [1.143325, 3.241565, 18.749682], [3.378789, 4.532154, 19.499847], [-1.094252, 1.949715, 20.422697], [1.131911, 3.234948, 21.363219], [3.374787, 4.529992, 22.274132], [5.616793, 0.650635, 0.499317], [7.857115, 1.943412, 1.399063], [10.09697, 3.237395, 2.350738], [5.61503, 0.650633, 3.262932], [7.855809, 1.944847, 4.007293], [10.096344, 3.235091, 5.242053], [1.140866, 3.238808, 16.252779], [7.860263, 4.525202, 15.500589], [7.86654, 1.947567, 14.580374], [1.131438, 3.233682, 13.636679], [7.856205, 4.530226, 12.740259], [7.85799, 1.942272, 11.833291], [1.134214, 3.234702, 10.892384], [5.615114, 0.647364, 9.982953], [7.855701, 1.940917, 9.095979], [1.133002, 3.23428, 8.143293], [5.614668, 0.647041, 7.237783], [7.856999, 1.940541, 6.491299], [1.155172, 5.878687, 17.507668], [3.393752, 7.126651, 18.751301], [5.614838, 8.416767, 19.491442], [1.136839, 5.811471, 20.425599], [3.376635, 7.123281, 21.370051], [5.617523, 8.411459, 22.273572], [7.852989, 4.528024, 0.496846], [10.09612, 5.82309, 1.403087], [12.33716, 7.116809, 2.357703], [7.85526, 4.529261, 3.261565], [10.094017, 5.823376, 4.008671], [12.337247, 7.116046, 5.240744], [3.395416, 7.122926, 16.251838], [10.090033, 8.405831, 15.429303], [10.098177, 5.810889, 14.577903], [3.374902, 7.12178, 13.630847], [10.096272, 8.409375, 12.716455], [10.098063, 5.821391, 11.833674], [3.376422, 7.11534, 10.892837], [7.855683, 4.529528, 9.986898], [10.097955, 5.821451, 9.096709], [3.3751, 7.115559, 8.139536], [7.855692, 4.528235, 7.242285], [10.097014, 5.819867, 6.491921], [9.472609, 8.049593, 17.502164]]}}, {"cell": "Σ3(111) tilt boundary with one B", "site": "interstitial, 6 neighbours at 2.17–2.37 Å and the next at 3.21", "energy_from_the_grain_eV": -2.93, "k_mesh": [5, 5, 2], "energy_eV": -998275.2676460275, "stress_GPa": [[2.417, 0.0553, -0.0387], [0.0553, 2.4809, 0.0223], [-0.0387, 0.0223, -0.3277]], "total_site_moment_bohr_magnetons": 0.0, "start_made_by": "relaxation in the learned potential PET-OMat", "start_angstrom": {"symbols": ["W", "W", "W", "W", "W", "W", "W", "W", "W", "W", "W", "W", "W", "W", "W", "W", "W", "W", "W", "W", "W", "W", "W", "W", "W", "W", "W", "W", "W", "W", "W", "W", "W", "W", "W", "W", "W", "W", "W", "W", "W", "W", "W", "W", "W", "W", "W", "W", "W", "W", "W", "W", "W", "W", "W", "W", "W", "W", "W", "W", "W", "W", "W", "W", "W", "W", "W", "W", "W", "W", "W", "W", "W", "W", "W", "W", "W", "W", "W", "W", "W", "W", "W", "W", "W", "W", "W", "W", "W", "W", "W", "W", "W", "W", "W", "W", "B"], "cell": [[8.96272, 0.0, 0.0], [4.48136, 7.761943, 0.0], [-2.24068, 1.293657, 22.683283]], "positions": [[3.414244, 1.991516, 17.431885], [5.609259, 3.245516, 18.757695], [7.845264, 4.528631, 19.506283], [3.313798, 1.916721, 20.371611], [5.625245, 3.236288, 21.354767], [7.853625, 4.519155, 22.278034], [1.143077, 0.64944, 0.485293], [3.384456, 1.947626, 1.407563], [5.627238, 3.235136, 2.351272], [1.143593, 0.649142, 3.263142], [3.384107, 1.942885, 4.00828], [5.619057, 3.239861, 5.246273], [5.605432, 3.247727, 16.249534], [3.357795, 4.545401, 15.492019], [3.370678, 1.953701, 14.575952], [5.607855, 3.246328, 13.638581], [3.364944, 4.541273, 12.74686], [3.36914, 1.952479, 11.845084], [5.608897, 3.245726, 10.896006], [1.12769, 0.658324, 9.999466], [3.368561, 1.95147, 9.103665], [5.609885, 3.245157, 8.153078], [1.128156, 0.658053, 7.250108], [3.369832, 1.951293, 6.496767], [5.597748, 5.773456, 17.431885], [7.879196, 7.109598, 18.842354], [10.097412, 8.429465, 19.506283], [5.6123, 5.897843, 20.371611], [7.915355, 7.08872, 21.438881], [10.109798, 8.426962, 22.278034], [3.393274, 4.524916, 0.496385], [5.620865, 5.821199, 1.407563], [7.865703, 7.117388, 2.364042], [3.385114, 4.529627, 3.272664], [5.624795, 5.823871, 4.00828], [7.85845, 7.121575, 5.2537], [7.845614, 7.128986, 16.304511], [5.606697, 8.421625, 15.465907], [5.608713, 5.830093, 14.575952], [7.846389, 7.128538, 13.657926], [5.608144, 8.42079, 12.723882], [5.609005, 5.832036, 11.845084], [7.851993, 7.125303, 10.901294], [3.36766, 4.539705, 9.999133], [5.609587, 5.833041, 9.103665], [7.849639, 7.126662, 8.156031], [3.369585, 4.538593, 7.252622], [5.610377, 5.83203, 6.496767], [-1.159495, 1.97883, 17.469595], [1.1254, 3.298801, 18.793497], [3.375152, 4.535379, 19.49602], [-1.05779, 1.920112, 20.368189], [1.129442, 3.238696, 21.37724], [3.391853, 4.525736, 22.267932], [5.62944, 0.654347, 0.490927], [7.866457, 1.942324, 1.397479], [10.106663, 3.235145, 2.352566], [5.625645, 0.650645, 3.26676], [7.866512, 1.942291, 4.003665], [10.098983, 3.239407, 5.247412], [1.125686, 3.244695, 16.280352], [7.854752, 4.546189, 15.501356], [7.843654, 1.955488, 14.582065], [1.125509, 3.244493, 13.649244], [7.850815, 4.541501, 12.749007], [7.847572, 1.953228, 11.845147], [1.127174, 3.248815, 10.899233], [5.60912, 0.657454, 9.999887], [7.850147, 1.951739, 9.102924], [1.128074, 3.244335, 8.154577], [5.610407, 0.658448, 7.252834], [7.850778, 1.951376, 6.493439], [1.125457, 5.834242, 17.524109], [3.321184, 7.102011, 18.793497], [5.604977, 8.422617, 18.148382], [1.138873, 5.826496, 20.431598], [3.375259, 7.128562, 21.37724], [5.633587, 8.4061, 22.331194], [7.863369, 4.523625, 0.490927], [10.112813, 5.820018, 1.425791], [12.348303, 7.11778, 2.352566], [7.864678, 4.528762, 3.26676], [10.105931, 5.823992, 4.016512], [12.340773, 7.1223, 5.247412], [3.368184, 7.128817, 16.280352], [10.086951, 8.41247, 15.501356], [10.086412, 5.835261, 14.609717], [3.368272, 7.129071, 13.649244], [10.089042, 8.418225, 12.749007], [10.08901, 5.83376, 11.856465], [3.36536, 7.125468, 10.899233], [7.850518, 4.539669, 9.999887], [10.090466, 5.83292, 9.107057], [3.369691, 7.126929, 8.154577], [7.850299, 4.538056, 7.252834], [10.091528, 5.832307, 6.503137], [6.230189, 8.061651, 20.220963]]}, "relaxed_by_dft_angstrom": {"symbols": ["W", "W", "W", "W", "W", "W", "W", "W", "W", "W", "W", "W", "W", "W", "W", "W", "W", "W", "W", "W", "W", "W", "W", "W", "W", "W", "W", "W", "W", "W", "W", "W", "W", "W", "W", "W", "W", "W", "W", "W", "W", "W", "W", "W", "W", "W", "W", "W", "W", "W", "W", "W", "W", "W", "W", "W", "W", "W", "W", "W", "W", "W", "W", "W", "W", "W", "W", "W", "W", "W", "W", "W", "W", "W", "W", "W", "W", "W", "W", "W", "W", "W", "W", "W", "W", "W", "W", "W", "W", "W", "W", "W", "W", "W", "W", "W", "B"], "cell": [[8.96272, 0.0, 0.0], [4.48136, 7.761943, 0.0], [-2.24068, 1.293657, 22.683283]], "positions": [[3.399549, 1.988603, 17.44305], [5.607549, 3.246504, 18.752203], [7.845577, 4.531643, 19.510583], [3.322888, 1.917291, 20.381632], [5.629458, 3.233855, 21.361157], [7.854363, 4.516537, 22.276224], [1.146836, 0.647269, 0.491316], [3.387461, 1.945695, 1.404621], [5.630491, 3.233259, 2.358505], [1.147799, 0.646713, 3.26179], [3.386594, 1.938238, 4.009828], [5.618973, 3.239909, 5.253706], [5.603895, 3.248614, 16.239666], [3.354445, 4.547335, 15.481056], [3.36649, 1.951537, 14.577042], [5.605228, 3.247844, 13.634849], [3.362492, 4.542689, 12.746316], [3.367859, 1.953229, 11.839544], [5.606694, 3.246998, 10.894785], [1.12488, 0.659946, 9.994907], [3.366611, 1.952315, 9.101492], [5.607316, 3.246639, 8.150823], [1.127208, 0.658602, 7.241266], [3.369792, 1.953526, 6.495291], [5.592923, 5.787639, 17.44305], [7.887151, 7.105004, 18.845711], [10.09496, 8.427689, 19.510583], [5.616351, 5.889686, 20.381632], [7.912179, 7.090554, 21.450192], [10.112435, 8.427634, 22.276224], [3.39727, 4.52261, 0.501067], [5.624039, 5.819561, 1.404621], [7.87223, 7.113619, 2.372925], [3.390927, 4.526272, 3.27491], [5.630063, 5.824041, 4.009828], [7.856964, 7.122433, 5.256042], [7.85615, 7.122903, 16.308999], [5.604996, 8.422607, 15.46475], [5.608494, 5.834802, 14.577042], [7.841525, 7.131346, 13.655366], [5.607742, 8.421022, 12.726462], [5.607713, 5.83277, 11.839544], [7.850713, 7.126042, 10.89915], [3.365355, 4.541036, 9.993333], [5.607881, 5.834309, 9.101492], [7.846121, 7.128693, 8.151614], [3.367352, 4.539883, 7.247605], [5.608422, 5.830948, 6.495291], [-1.150246, 1.97349, 17.485801], [1.122369, 3.319071, 18.782964], [3.380561, 4.532256, 19.506019], [-1.064878, 1.924203, 20.374436], [1.132019, 3.235798, 21.376037], [3.39936, 4.521403, 22.269674], [5.635756, 0.654869, 0.501149], [7.870976, 1.939714, 1.397578], [10.109414, 3.233921, 2.357314], [5.628799, 0.650053, 3.269064], [7.872651, 1.938747, 4.006643], [10.099972, 3.238703, 5.247245], [1.122054, 3.252462, 16.274496], [7.854787, 4.545637, 15.490822], [7.84195, 1.956473, 14.579258], [1.124461, 3.240218, 13.644843], [7.849323, 4.543173, 12.747183], [7.845182, 1.954607, 11.84008], [1.125371, 3.250501, 10.896345], [5.607698, 0.65878, 9.994756], [7.848868, 1.952478, 9.1004], [1.125897, 3.245327, 8.147444], [5.608393, 0.658574, 7.248346], [7.846364, 1.953924, 6.493556], [1.124098, 5.835026, 17.514218], [3.302115, 7.0945, 18.782964], [5.605918, 8.422075, 18.180037], [1.14242, 5.824448, 20.44073], [3.379055, 7.12778, 21.376037], [5.6368, 8.404245, 22.335047], [7.866074, 4.517894, 0.501149], [10.121674, 5.814902, 1.428299], [12.350739, 7.11601, 2.357314], [7.866767, 4.526327, 3.269064], [10.110084, 5.821593, 4.020949], [12.341876, 7.121796, 5.247245], [3.359642, 7.128078, 16.274496], [10.087446, 8.412716, 15.490822], [10.084592, 5.836311, 14.592693], [3.371449, 7.132116, 13.644843], [10.086848, 8.41868, 12.747183], [10.087128, 5.834847, 11.846697], [3.362999, 7.126186, 10.896345], [7.848659, 4.540237, 9.994756], [10.088737, 5.833918, 9.104402], [3.367743, 7.128318, 8.147444], [7.849184, 4.539739, 7.248346], [10.08818, 5.834239, 6.504065], [6.220585, 8.067196, 20.229153]]}}, {"cell": "clean Σ5(310) tilt boundary", "k_mesh": [4, 3, 2], "energy_eV": -1122879.6833611936, "stress_GPa": [[5.3505, -0.0, -0.0], [-0.0, 3.3657, -0.0], [-0.0, -0.0, 0.2856]], "total_site_moment_bohr_magnetons": 0.0, "start_made_by": "relaxation in the learned potential PET-OMat", "start_angstrom": {"symbols": ["W", "W", "W", "W", "W", "W", "W", "W", "W", "W", "W", "W", "W", "W", "W", "W", "W", "W", "W", "W", "W", "W", "W", "W", "W", "W", "W", "W", "W", "W", "W", "W", "W", "W", "W", "W", "W", "W", "W", "W", "W", "W", "W", "W", "W", "W", "W", "W", "W", "W", "W", "W", "W", "W", "W", "W", "W", "W", "W", "W", "W", "W", "W", "W", "W", "W", "W", "W", "W", "W", "W", "W", "W", "W", "W", "W", "W", "W", "W", "W", "W", "W", "W", "W", "W", "W", "W", "W", "W", "W", "W", "W", "W", "W", "W", "W", "W", "W", "W", "W", "W", "W", "W", "W", "W", "W", "W", "W"], "cell": [[9.5064, 0.0, 0.0], [0.0, 10.020625, -0.0], [0.0, 0.0, 18.675206]], "positions": [[2.373036, 4.049415, 14.532093], [3.667235, 2.016267, 15.774028], [3.725442, 5.015273, 16.673245], [2.123932, 3.023642, 17.701114], [0.545757, 0.999343, 0.038928], [3.714557, 4.023416, 1.012449], [2.123932, 1.999118, 2.02547], [2.141042, 5.017799, 3.053339], [3.667235, 3.006492, 3.952556], [1.078836, 2.016267, 13.290159], [2.605029, 0.00496, 12.390942], [2.622139, 3.023642, 11.363073], [1.031514, 0.999343, 10.350052], [8.953514, 9.033728, 9.376531], [2.622139, 1.999118, 8.363511], [1.020629, 0.007487, 7.335642], [1.078836, 3.006492, 6.436425], [2.373036, 0.973344, 5.19449], [3.957436, 9.059728, 14.532093], [5.251635, 7.02658, 15.774028], [5.309842, 0.00496, 16.673245], [3.708332, 8.033954, 17.701114], [2.130157, 6.009656, 0.038928], [5.298957, 9.033728, 1.012449], [3.708332, 7.00943, 2.02547], [3.725442, 0.007487, 3.053339], [5.251635, 8.016805, 3.952556], [2.663236, 7.02658, 13.290159], [4.189429, 5.015273, 12.390942], [4.206539, 8.033954, 11.363073], [2.615914, 6.009656, 10.350052], [1.031514, 4.023416, 9.376531], [4.206539, 7.00943, 8.363511], [2.605029, 5.017799, 7.335642], [2.663236, 8.016805, 6.436425], [3.957436, 5.983657, 5.19449], [5.541836, 4.049415, 14.532093], [6.836035, 2.016267, 15.774028], [6.894242, 5.015273, 16.673245], [5.292732, 3.023642, 17.701114], [3.714557, 0.999343, 0.038928], [6.883357, 4.023416, 1.012449], [5.292732, 1.999118, 2.02547], [5.309842, 5.017799, 3.053339], [6.836035, 3.006492, 3.952556], [4.247636, 2.016267, 13.290159], [5.773829, 0.00496, 12.390942], [5.790939, 3.023642, 11.363073], [4.200314, 0.999343, 10.350052], [2.615914, 9.033728, 9.376531], [5.790939, 1.999118, 8.363511], [4.189429, 0.007487, 7.335642], [4.247636, 3.006492, 6.436425], [5.541836, 0.973344, 5.19449], [7.126236, 9.059728, 14.532093], [8.420435, 7.02658, 15.774028], [8.478642, 0.00496, 16.673245], [6.877132, 8.033954, 17.701114], [5.298957, 6.009656, 0.038928], [8.467757, 9.033728, 1.012449], [6.877132, 7.00943, 2.02547], [6.894242, 0.007487, 3.053339], [8.420435, 8.016805, 3.952556], [5.832036, 7.02658, 13.290159], [7.358229, 5.015273, 12.390942], [7.375339, 8.033954, 11.363073], [5.784714, 6.009656, 10.350052], [4.200314, 4.023416, 9.376531], [7.375339, 7.00943, 8.363511], [5.773829, 5.017799, 7.335642], [5.832036, 8.016805, 6.436425], [7.126236, 5.983657, 5.19449], [8.710636, 4.049415, 14.532093], [0.498435, 2.016267, 15.774028], [0.556642, 5.015273, 16.673245], [8.461532, 3.023642, 17.701114], [6.883357, 0.999343, 0.038928], [0.545757, 4.023416, 1.012449], [8.461532, 1.999118, 2.02547], [8.478642, 5.017799, 3.053339], [0.498435, 3.006492, 3.952556], [7.416436, 2.016267, 13.290159], [8.942629, 0.00496, 12.390942], [8.959739, 3.023642, 11.363073], [7.369114, 0.999343, 10.350052], [5.784714, 9.033728, 9.376531], [8.959739, 1.999118, 8.363511], [7.358229, 0.007487, 7.335642], [7.416436, 3.006492, 6.436425], [8.710636, 0.973344, 5.19449], [0.788636, 9.059728, 14.532093], [2.082835, 7.02658, 15.774028], [2.141042, 0.00496, 16.673245], [0.539532, 8.033954, 17.701114], [8.467757, 6.009656, 0.038928], [2.130157, 9.033728, 1.012449], [0.539532, 7.00943, 2.02547], [0.556642, 0.007487, 3.053339], [2.082835, 8.016805, 3.952556], [9.000836, 7.02658, 13.290159], [1.020629, 5.015273, 12.390942], [1.037739, 8.033954, 11.363073], [8.953514, 6.009656, 10.350052], [7.369114, 4.023416, 9.376531], [1.037739, 7.00943, 8.363511], [8.942629, 5.017799, 7.335642], [9.000836, 8.016805, 6.436425], [0.788636, 5.983657, 5.19449]]}, "relaxed_by_dft_angstrom": {"symbols": ["W", "W", "W", "W", "W", "W", "W", "W", "W", "W", "W", "W", "W", "W", "W", "W", "W", "W", "W", "W", "W", "W", "W", "W", "W", "W", "W", "W", "W", "W", "W", "W", "W", "W", "W", "W", "W", "W", "W", "W", "W", "W", "W", "W", "W", "W", "W", "W", "W", "W", "W", "W", "W", "W", "W", "W", "W", "W", "W", "W", "W", "W", "W", "W", "W", "W", "W", "W", "W", "W", "W", "W", "W", "W", "W", "W", "W", "W", "W", "W", "W", "W", "W", "W", "W", "W", "W", "W", "W", "W", "W", "W", "W", "W", "W", "W", "W", "W", "W", "W", "W", "W", "W", "W", "W", "W", "W", "W"], "cell": [[9.5064, 0.0, 0.0], [0.0, 10.020625, 0.0], [0.0, 0.0, 18.675206]], "positions": [[2.373036, 4.037517, 14.532093], [3.594431, 2.003115, 15.765223], [3.662428, 5.007804, 16.67887], [2.076861, 3.022158, 17.704202], [0.490946, 1.002311, 0.036377], [3.659746, 4.020448, 1.015001], [2.076861, 2.000601, 2.022382], [2.078028, 5.025268, 3.047714], [3.594431, 3.019645, 3.961361], [1.15164, 2.003115, 13.298964], [2.668043, -0.002508, 12.385317], [2.66921, 3.022158, 11.359985], [1.086325, 1.002311, 10.352604], [9.008325, 9.030761, 9.37398], [2.66921, 2.000601, 8.366599], [1.083643, 0.014955, 7.341267], [1.15164, 3.019645, 6.42762], [2.373036, 0.985242, 5.19449], [3.957436, 9.047829, 14.532093], [5.178831, 7.013427, 15.765223], [5.246828, -0.002508, 16.67887], [3.661261, 8.032471, 17.704202], [2.075346, 6.012623, 0.036377], [5.244146, 9.030761, 1.015001], [3.661261, 7.010914, 2.022382], [3.662428, 0.014955, 3.047714], [5.178831, 8.029957, 3.961361], [2.73604, 7.013427, 13.298964], [4.252443, 5.007804, 12.385317], [4.25361, 8.032471, 11.359985], [2.670725, 6.012623, 10.352604], [1.086325, 4.020448, 9.37398], [4.25361, 7.010914, 8.366599], [2.668043, 5.025268, 7.341267], [2.73604, 8.029957, 6.42762], [3.957436, 5.995555, 5.19449], [5.541836, 4.037517, 14.532093], [6.763231, 2.003115, 15.765223], [6.831228, 5.007804, 16.67887], [5.245661, 3.022158, 17.704202], [3.659746, 1.002311, 0.036377], [6.828546, 4.020448, 1.015001], [5.245661, 2.000601, 2.022382], [5.246828, 5.025268, 3.047714], [6.763231, 3.019645, 3.961361], [4.32044, 2.003115, 13.298964], [5.836843, -0.002508, 12.385317], [5.83801, 3.022158, 11.359985], [4.255125, 1.002311, 10.352604], [2.670725, 9.030761, 9.37398], [5.83801, 2.000601, 8.366599], [4.252443, 0.014955, 7.341267], [4.32044, 3.019645, 6.42762], [5.541836, 0.985242, 5.19449], [7.126236, 9.047829, 14.532093], [8.347631, 7.013427, 15.765223], [8.415628, -0.002508, 16.67887], [6.830061, 8.032471, 17.704202], [5.244146, 6.012623, 0.036377], [8.412946, 9.030761, 1.015001], [6.830061, 7.010914, 2.022382], [6.831228, 0.014955, 3.047714], [8.347631, 8.029957, 3.961361], [5.90484, 7.013427, 13.298964], [7.421243, 5.007804, 12.385317], [7.42241, 8.032471, 11.359985], [5.839525, 6.012623, 10.352604], [4.255125, 4.020448, 9.37398], [7.42241, 7.010914, 8.366599], [5.836843, 5.025268, 7.341267], [5.90484, 8.029957, 6.42762], [7.126236, 5.995555, 5.19449], [8.710636, 4.037517, 14.532093], [0.425631, 2.003115, 15.765223], [0.493628, 5.007804, 16.67887], [8.414461, 3.022158, 17.704202], [6.828546, 1.002311, 0.036377], [0.490946, 4.020448, 1.015001], [8.414461, 2.000601, 2.022382], [8.415628, 5.025268, 3.047714], [0.425631, 3.019645, 3.961361], [7.48924, 2.003115, 13.298964], [9.005643, -0.002508, 12.385317], [9.00681, 3.022158, 11.359985], [7.423925, 1.002311, 10.352604], [5.839525, 9.030761, 9.37398], [9.00681, 2.000601, 8.366599], [7.421243, 0.014955, 7.341267], [7.48924, 3.019645, 6.42762], [8.710636, 0.985242, 5.19449], [0.788636, 9.047829, 14.532093], [2.010031, 7.013427, 15.765223], [2.078028, -0.002508, 16.67887], [0.492461, 8.032471, 17.704202], [8.412946, 6.012623, 0.036377], [2.075346, 9.030761, 1.015001], [0.492461, 7.010914, 2.022382], [0.493628, 0.014955, 3.047714], [2.010031, 8.029957, 3.961361], [9.07364, 7.013427, 13.298964], [1.083643, 5.007804, 12.385317], [1.08481, 8.032471, 11.359985], [9.008325, 6.012623, 10.352604], [7.423925, 4.020448, 9.37398], [1.08481, 7.010914, 8.366599], [9.005643, 5.025268, 7.341267], [9.07364, 8.029957, 6.42762], [0.788636, 5.995555, 5.19449]]}}, {"cell": "Σ5(310) tilt boundary with one B", "site": "interstitial, 8 neighbours at 2.27–2.49 Å and the next at 3.29", "energy_from_the_grain_eV": -4.236, "k_mesh": [4, 3, 2], "energy_eV": -1123038.2298811355, "stress_GPa": [[4.838, 0.0, 0.8313], [0.0, 3.1405, 0.0], [0.8313, 0.0, -0.4772]], "total_site_moment_bohr_magnetons": 0.0, "start_made_by": "relaxation in the learned potential PET-OMat", "start_angstrom": {"symbols": ["W", "W", "W", "W", "W", "W", "W", "W", "W", "W", "W", "W", "W", "W", "W", "W", "W", "W", "W", "W", "W", "W", "W", "W", "W", "W", "W", "W", "W", "W", "W", "W", "W", "W", "W", "W", "W", "W", "W", "W", "W", "W", "W", "W", "W", "W", "W", "W", "W", "W", "W", "W", "W", "W", "W", "W", "W", "W", "W", "W", "W", "W", "W", "W", "W", "W", "W", "W", "W", "W", "W", "W", "W", "W", "W", "W", "W", "W", "W", "W", "W", "W", "W", "W", "W", "W", "W", "W", "W", "W", "W", "W", "W", "W", "W", "W", "W", "W", "W", "W", "W", "W", "W", "W", "W", "W", "W", "W", "B"], "cell": [[9.5064, 0.0, 0.0], [0.0, 10.020625, 0.0], [0.0, 0.0, 18.675206]], "positions": [[2.374711, 4.039089, 14.537005], [3.624943, 2.008687, 15.772024], [3.692735, 5.010612, 16.677804], [2.111831, 3.025935, 17.70703], [0.532713, 1.007979, 0.033081], [3.702419, 4.024159, 1.015315], [2.126119, 2.010476, 2.02119], [2.118055, 5.029015, 3.045692], [3.645317, 3.0342, 3.957118], [1.125924, 2.008704, 13.303652], [2.640034, 0.00164, 12.395607], [2.636837, 3.026529, 11.36597], [1.047276, 1.007979, 10.366827], [8.957167, 9.033031, 9.401628], [2.630437, 2.008154, 8.374898], [1.019567, 0.029354, 7.39729], [1.115628, 3.01848, 6.436946], [2.383132, 0.960542, 5.181605], [3.958989, 9.048408, 14.537016], [5.210277, 7.016744, 15.772809], [5.278471, 0.00248, 16.677126], [3.700984, 8.036842, 17.699814], [2.116847, 6.011752, 0.030105], [5.297331, 9.036454, 1.009057], [3.729629, 7.004649, 1.995905], [3.73073, 0.026705, 3.03169], [5.24846, 8.038043, 3.950669], [2.709267, 7.017269, 13.301739], [4.224775, 5.010381, 12.395295], [4.218157, 8.036086, 11.368768], [2.635431, 6.01402, 10.36157], [1.049377, 4.023346, 9.382068], [4.201628, 7.014848, 8.373739], [2.631764, 5.035601, 7.337569], [2.614479, 8.053322, 6.424849], [3.953391, 6.031735, 5.196032], [5.543195, 4.037821, 14.537556], [6.793656, 2.008164, 15.774202], [6.861614, 5.010381, 16.679818], [5.282107, 3.027217, 17.708135], [3.703756, 1.007703, 0.034228], [6.870915, 4.025834, 1.020549], [5.294296, 2.010157, 2.022823], [5.287926, 5.031666, 3.057182], [6.803739, 3.023897, 3.964281], [4.292733, 2.008164, 13.300912], [5.807918, 0.00248, 12.397987], [5.804281, 3.027217, 11.366978], [4.214964, 1.006092, 10.359739], [2.628304, 9.032826, 9.384107], [5.792093, 2.010157, 8.377084], [4.192686, 0.013692, 7.340654], [4.28265, 3.023897, 6.435627], [5.543195, 0.988749, 5.199953], [7.127401, 9.048408, 14.538097], [8.377123, 7.017269, 15.773375], [8.446356, 0.00164, 16.679506], [6.868231, 8.036086, 17.706345], [5.289582, 6.013228, 0.036681], [8.458085, 9.032826, 1.015801], [6.884761, 7.014848, 2.026168], [6.893703, 0.013692, 3.059253], [8.471911, 8.053322, 3.975059], [5.876112, 7.016744, 13.302305], [7.393655, 5.010612, 12.397309], [7.385404, 8.036842, 11.375298], [5.796806, 6.013228, 10.363227], [4.215473, 4.025834, 9.379359], [7.356759, 7.004649, 8.404002], [5.798463, 5.031666, 7.342725], [5.837929, 8.038043, 6.449239], [7.132998, 6.031735, 5.203875], [8.711678, 4.039089, 14.538108], [0.454065, 2.008704, 15.771462], [0.522329, 5.010501, 16.679182], [8.449552, 3.026529, 17.709143], [6.871424, 1.006092, 0.040169], [0.530611, 4.023346, 1.01784], [8.455952, 2.008154, 2.025009], [8.454625, 5.035601, 3.062338], [0.464361, 3.01848, 3.962962], [7.461447, 2.008687, 13.30309], [8.977312, 0.002385, 12.400229], [8.974558, 3.025935, 11.368083], [7.382633, 1.007703, 10.36568], [5.789058, 9.036454, 9.390851], [8.960269, 2.010476, 8.378717], [7.355659, 0.026705, 7.368217], [7.441073, 3.0342, 6.44279], [8.703257, 0.960542, 5.218302], [0.789995, 9.047479, 14.537556], [2.039243, 7.016318, 15.770563], [2.109077, 0.002385, 16.674883], [0.52911, 8.036176, 17.704138], [8.450958, 6.01402, 0.038337], [2.129222, 9.033031, 0.99828], [0.543585, 7.008896, 2.005211], [0.560422, 0.029354, 3.002617], [2.123496, 8.013115, 3.895614], [9.047147, 7.016318, 13.304551], [1.057661, 5.010501, 12.395931], [1.050879, 8.036176, 11.370975], [8.969541, 6.011752, 10.369803], [7.383969, 4.024159, 9.384593], [1.036404, 7.008896, 8.394696], [8.968335, 5.029015, 7.354215], [8.962893, 8.013115, 6.504294], [0.789995, 5.974204, 5.199953], [0.789995, 9.251904, 5.199953]]}, "relaxed_by_dft_angstrom": {"symbols": ["W", "W", "W", "W", "W", "W", "W", "W", "W", "W", "W", "W", "W", "W", "W", "W", "W", "W", "W", "W", "W", "W", "W", "W", "W", "W", "W", "W", "W", "W", "W", "W", "W", "W", "W", "W", "W", "W", "W", "W", "W", "W", "W", "W", "W", "W", "W", "W", "W", "W", "W", "W", "W", "W", "W", "W", "W", "W", "W", "W", "W", "W", "W", "W", "W", "W", "W", "W", "W", "W", "W", "W", "W", "W", "W", "W", "W", "W", "W", "W", "W", "W", "W", "W", "W", "W", "W", "W", "W", "W", "W", "W", "W", "W", "W", "W", "W", "W", "W", "W", "W", "W", "W", "W", "W", "W", "W", "W", "B"], "cell": [[9.5064, 0.0, 0.0], [0.0, 10.020625, 0.0], [0.0, 0.0, 18.675206]], "positions": [[2.373286, 4.04268, 14.538556], [3.611757, 2.008154, 15.768346], [3.684564, 5.008408, 16.677806], [2.100923, 3.025298, 17.705453], [0.524334, 1.007402, 0.033378], [3.695043, 4.025954, 1.0158], [2.115623, 2.012385, 2.021467], [2.105653, 5.027067, 3.04612], [3.627679, 3.03246, 3.957472], [1.140211, 2.007059, 13.303855], [2.648627, -0.000628, 12.394941], [2.6484, 3.025517, 11.365856], [1.055655, 1.007402, 10.366529], [8.96306, 9.032035, 9.408022], [2.642768, 2.011667, 8.371594], [1.011988, 0.032874, 7.401982], [1.127527, 3.01673, 6.436856], [2.384988, 0.948609, 5.168859], [3.957732, 9.049814, 14.537672], [5.19582, 7.016218, 15.77074], [5.269663, 0.002141, 16.675777], [3.690825, 8.036862, 17.696884], [2.109764, 6.009296, 0.029987], [5.292325, 9.035614, 1.006189], [3.723163, 6.99976, 1.990547], [3.726329, 0.026546, 3.02283], [5.239848, 8.034591, 3.947284], [2.72074, 7.013947, 13.303565], [4.234197, 5.0086, 12.395089], [4.229132, 8.035634, 11.371729], [2.64417, 6.013914, 10.359046], [1.059599, 4.024189, 9.382139], [4.208591, 7.016498, 8.369288], [2.640226, 5.039018, 7.329827], [2.592512, 8.070167, 6.422994], [3.949346, 6.03806, 5.194758], [5.543195, 4.033805, 14.537557], [6.783178, 2.006952, 15.776144], [6.852192, 5.0086, 16.680025], [5.272711, 3.027875, 17.706816], [3.693568, 1.008199, 0.032176], [6.86177, 4.025883, 1.021644], [5.282541, 2.010481, 2.026391], [5.278902, 5.031303, 3.064671], [6.791345, 3.022849, 3.968119], [4.303211, 2.006952, 13.298969], [5.816726, 0.002141, 12.399336], [5.813678, 3.027875, 11.368297], [4.22306, 1.005707, 10.358581], [2.634404, 9.03566, 9.384411], [5.803848, 2.010481, 8.373516], [4.196029, 0.015601, 7.34058], [4.295044, 3.022849, 6.431788], [5.543195, 0.97227, 5.199954], [7.128657, 9.049814, 14.537441], [8.365649, 7.013947, 15.771549], [8.437762, -0.000628, 16.680172], [6.857257, 8.035634, 17.703384], [5.282163, 6.015239, 0.038581], [8.451985, 9.03566, 1.015497], [6.877798, 7.016498, 2.030619], [6.89036, 0.015601, 3.059328], [8.493877, 8.070167, 3.976913], [5.890569, 7.016218, 13.304374], [7.401825, 5.008408, 12.397307], [7.395564, 8.036862, 11.37823], [5.804226, 6.015239, 10.361326], [4.224619, 4.025883, 9.378263], [7.363226, 6.99976, 8.40936], [5.807487, 5.031303, 7.335236], [5.846541, 8.034591, 6.452624], [7.137043, 6.03806, 5.205149], [8.713103, 4.04268, 14.536558], [0.439778, 2.007059, 15.771259], [0.512825, 5.007428, 16.680834], [8.437989, 3.025517, 17.709257], [6.86333, 1.005707, 0.041326], [0.52039, 4.024189, 1.017768], [8.443621, 2.011667, 2.028314], [8.446163, 5.039018, 3.07008], [0.452463, 3.01673, 3.963051], [7.474632, 2.008154, 13.306768], [8.986235, 0.001362, 12.404615], [8.985466, 3.025298, 11.369661], [7.392821, 1.008199, 10.367732], [5.794064, 9.035614, 9.393718], [8.970766, 2.012385, 8.37844], [7.36006, 0.026546, 7.377077], [7.45871, 3.03246, 6.442435], [8.701401, 0.948609, 5.231049], [0.789995, 9.043901, 14.537557], [2.026188, 7.013775, 15.769896], [2.100154, 0.001362, 16.670498], [0.518484, 8.035275, 17.701458], [8.442219, 6.013914, 0.040861], [2.123329, 9.032035, 0.991886], [0.538423, 7.010515, 2.005344], [0.568001, 0.032874, 2.997925], [2.14253, 8.008257, 3.882256], [9.060201, 7.013775, 13.305217], [1.067164, 5.007428, 12.39428], [1.061506, 8.035275, 11.373655], [8.976625, 6.009296, 10.369921], [7.391346, 4.025954, 9.384107], [1.041566, 7.010515, 8.394564], [8.980736, 5.027067, 7.353787], [8.943859, 8.008257, 6.517651], [0.789995, 5.985791, 5.199954], [0.789995, 9.276864, 5.199954]]}}, {"cell": "clean Σ5(210) tilt boundary", "k_mesh": [4, 5, 2], "energy_eV": -873348.3189772194, "stress_GPa": [[3.3706, -0.0, -0.0], [-0.0, 5.5311, -0.2072], [-0.0, -0.2072, -0.4242]], "total_site_moment_bohr_magnetons": 0.0, "start_made_by": "relaxation in the learned potential PET-OMat", "start_angstrom": {"symbols": ["W", "W", "W", "W", "W", "W", "W", "W", "W", "W", "W", "W", "W", "W", "W", "W", "W", "W", "W", "W", "W", "W", "W", "W", "W", "W", "W", "W", "W", "W", "W", "W", "W", "W", "W", "W", "W", "W", "W", "W", "W", "W", "W", "W", "W", "W", "W", "W", "W", "W", "W", "W", "W", "W", "W", "W", "W", "W", "W", "W", "W", "W", "W", "W", "W", "W", "W", "W", "W", "W", "W", "W", "W", "W", "W", "W", "W", "W", "W", "W", "W", "W", "W", "W"], "cell": [[9.5064, 0.0, 0.0], [0.0, 7.085652, -0.0], [0.0, 3.306638, 20.520443]], "positions": [[3.970209, 3.600212, 15.519647], [0.779628, 8.123897, 16.835357], [2.358479, 5.814654, 17.08991], [0.761426, 3.705088, 18.057112], [2.355851, 8.637612, 18.879548], [0.770476, 6.485884, 19.421484], [2.352271, 4.395196, 20.117152], [0.767871, 5.997324, 0.43363], [2.354876, 3.906635, 1.129298], [0.771451, 1.754907, 1.671234], [2.345826, 6.687431, 2.49367], [0.774079, 4.577866, 3.460872], [2.364028, 2.268622, 3.715425], [8.723409, 6.792307, 5.031135], [2.373225, 8.440734, 14.781387], [0.788469, 6.260238, 14.281491], [2.377151, 4.167662, 13.43645], [0.790632, 9.103131, 12.713477], [2.374877, 6.957608, 12.073892], [0.790309, 4.85036, 11.343354], [2.374733, 2.725587, 10.60598], [0.790333, 7.666932, 9.944802], [2.374709, 5.542159, 9.207428], [0.790477, 3.434911, 8.47689], [2.375032, 1.289388, 7.837305], [0.792751, 6.224857, 7.114332], [2.372869, 4.132281, 6.269291], [0.788825, 1.951785, 5.769395], [7.139009, 3.600212, 15.519647], [3.948428, 8.123897, 16.835357], [5.527279, 5.814654, 17.08991], [3.930226, 3.705088, 18.057112], [5.524651, 8.637612, 18.879548], [3.939276, 6.485884, 19.421484], [5.521071, 4.395196, 20.117152], [3.936671, 5.997324, 0.43363], [5.523676, 3.906635, 1.129298], [3.940251, 1.754907, 1.671234], [5.514626, 6.687431, 2.49367], [3.942879, 4.577866, 3.460872], [5.532828, 2.268622, 3.715425], [2.385809, 6.792307, 5.031135], [5.542025, 8.440734, 14.781387], [3.957269, 6.260238, 14.281491], [5.545951, 4.167662, 13.43645], [3.959432, 9.103131, 12.713477], [5.543677, 6.957608, 12.073892], [3.959109, 4.85036, 11.343354], [5.543533, 2.725587, 10.60598], [3.959133, 7.666932, 9.944802], [5.543509, 5.542159, 9.207428], [3.959277, 3.434911, 8.47689], [5.543832, 1.289388, 7.837305], [3.961551, 6.224857, 7.114332], [5.541669, 4.132281, 6.269291], [3.957625, 1.951785, 5.769395], [0.801409, 3.600212, 15.519647], [7.117228, 8.123897, 16.835357], [8.696079, 5.814654, 17.08991], [7.099026, 3.705088, 18.057112], [8.693451, 8.637612, 18.879548], [7.108076, 6.485884, 19.421484], [8.689871, 4.395196, 20.117152], [7.105471, 5.997324, 0.43363], [8.692476, 3.906635, 1.129298], [7.109051, 1.754907, 1.671234], [8.683426, 6.687431, 2.49367], [7.111679, 4.577866, 3.460872], [8.701628, 2.268622, 3.715425], [5.554609, 6.792307, 5.031135], [8.710825, 8.440734, 14.781387], [7.126069, 6.260238, 14.281491], [8.714751, 4.167662, 13.43645], [7.128232, 9.103131, 12.713477], [8.712477, 6.957608, 12.073892], [7.127909, 4.85036, 11.343354], [8.712333, 2.725587, 10.60598], [7.127933, 7.666932, 9.944802], [8.712309, 5.542159, 9.207428], [7.128077, 3.434911, 8.47689], [8.712632, 1.289388, 7.837305], [7.130351, 6.224857, 7.114332], [8.710469, 4.132281, 6.269291], [7.126425, 1.951785, 5.769395]]}, "relaxed_by_dft_angstrom": {"symbols": ["W", "W", "W", "W", "W", "W", "W", "W", "W", "W", "W", "W", "W", "W", "W", "W", "W", "W", "W", "W", "W", "W", "W", "W", "W", "W", "W", "W", "W", "W", "W", "W", "W", "W", "W", "W", "W", "W", "W", "W", "W", "W", "W", "W", "W", "W", "W", "W", "W", "W", "W", "W", "W", "W", "W", "W", "W", "W", "W", "W", "W", "W", "W", "W", "W", "W", "W", "W", "W", "W", "W", "W", "W", "W", "W", "W", "W", "W", "W", "W", "W", "W", "W", "W"], "cell": [[9.5064, 0.0, 0.0], [0.0, 7.085652, 0.0], [0.0, 3.306638, 20.520443]], "positions": [[3.996915, 3.588903, 15.539296], [0.775267, 8.171619, 16.817255], [2.34788, 5.810677, 17.122332], [0.736823, 3.701571, 18.064305], [2.341086, 8.6205, 18.886133], [0.757346, 6.487982, 19.422564], [2.335511, 4.38627, 20.125752], [0.751111, 6.006249, 0.42503], [2.341746, 3.904537, 1.128218], [0.756686, 1.772019, 1.664649], [2.321223, 6.690948, 2.486477], [0.76348, 4.581842, 3.42845], [2.359667, 2.2209, 3.733527], [8.750115, 6.803617, 5.011486], [2.380183, 8.383916, 14.762069], [0.794782, 6.221426, 14.262288], [2.389247, 4.145923, 13.441897], [0.799712, 9.100869, 12.711982], [2.382005, 6.95183, 12.055969], [0.797826, 4.84338, 11.342468], [2.383155, 2.723658, 10.603787], [0.798755, 7.668861, 9.946995], [2.382226, 5.549139, 9.208314], [0.797605, 3.440689, 8.494813], [2.384112, 1.29165, 7.8388], [0.804847, 6.246596, 7.108885], [2.379182, 4.171093, 6.288494], [0.795783, 2.008603, 5.788713], [7.165715, 3.588903, 15.539296], [3.944067, 8.171619, 16.817255], [5.51668, 5.810677, 17.122332], [3.905623, 3.701571, 18.064305], [5.509886, 8.6205, 18.886133], [3.926146, 6.487982, 19.422564], [5.504311, 4.38627, 20.125752], [3.919911, 6.006249, 0.42503], [5.510546, 3.904537, 1.128218], [3.925486, 1.772019, 1.664649], [5.490023, 6.690948, 2.486477], [3.93228, 4.581842, 3.42845], [5.528467, 2.2209, 3.733527], [2.412515, 6.803617, 5.011486], [5.548983, 8.383916, 14.762069], [3.963582, 6.221426, 14.262288], [5.558047, 4.145923, 13.441897], [3.968512, 9.100869, 12.711982], [5.550805, 6.95183, 12.055969], [3.966626, 4.84338, 11.342468], [5.551955, 2.723658, 10.603787], [3.967555, 7.668861, 9.946995], [5.551026, 5.549139, 9.208314], [3.966405, 3.440689, 8.494813], [5.552912, 1.29165, 7.8388], [3.973647, 6.246596, 7.108885], [5.547982, 4.171093, 6.288494], [3.964583, 2.008603, 5.788713], [0.828115, 3.588903, 15.539296], [7.112867, 8.171619, 16.817255], [8.68548, 5.810677, 17.122332], [7.074423, 3.701571, 18.064305], [8.678686, 8.6205, 18.886133], [7.094946, 6.487982, 19.422564], [8.673111, 4.38627, 20.125752], [7.088711, 6.006249, 0.42503], [8.679346, 3.904537, 1.128218], [7.094286, 1.772019, 1.664649], [8.658823, 6.690948, 2.486477], [7.10108, 4.581842, 3.42845], [8.697267, 2.2209, 3.733527], [5.581315, 6.803617, 5.011486], [8.717783, 8.383916, 14.762069], [7.132382, 6.221426, 14.262288], [8.726847, 4.145923, 13.441897], [7.137312, 9.100869, 12.711982], [8.719605, 6.95183, 12.055969], [7.135426, 4.84338, 11.342468], [8.720755, 2.723658, 10.603787], [7.136355, 7.668861, 9.946995], [8.719826, 5.549139, 9.208314], [7.135205, 3.440689, 8.494813], [8.721712, 1.29165, 7.8388], [7.142447, 6.246596, 7.108885], [8.716782, 4.171093, 6.288494], [7.133383, 2.008603, 5.788713]]}}, {"cell": "Σ5(210) tilt boundary with one B", "site": "interstitial, 8 neighbours at 2.28–2.36 Å and the next at 3.24", "energy_from_the_grain_eV": -4.645, "k_mesh": [4, 5, 2], "energy_eV": -873507.2727629216, "stress_GPa": [[2.7917, -0.0102, 0.0763], [-0.0102, 4.6375, 0.1807], [0.0763, 0.1807, -1.34]], "total_site_moment_bohr_magnetons": 0.0, "start_made_by": "relaxation in the learned potential PET-OMat", "start_angstrom": {"symbols": ["W", "W", "W", "W", "W", "W", "W", "W", "W", "W", "W", "W", "W", "W", "W", "W", "W", "W", "W", "W", "W", "W", "W", "W", "W", "W", "W", "W", "W", "W", "W", "W", "W", "W", "W", "W", "W", "W", "W", "W", "W", "W", "W", "W", "W", "W", "W", "W", "W", "W", "W", "W", "W", "W", "W", "W", "W", "W", "W", "W", "W", "W", "W", "W", "W", "W", "W", "W", "W", "W", "W", "W", "W", "W", "W", "W", "W", "W", "W", "W", "W", "W", "W", "W", "B"], "cell": [[9.5064, 0.0, 0.0], [0.0, 7.085652, 0.0], [0.0, 3.306638, 20.520443]], "positions": [[3.978756, 3.58169, 15.542459], [0.779434, 8.176702, 16.816081], [2.357414, 5.818888, 17.117781], [0.759762, 3.716021, 18.062835], [2.35324, 8.636173, 18.879191], [0.770586, 6.503711, 19.420341], [2.351229, 4.409058, 20.125487], [0.774043, 6.027677, 0.410365], [2.354873, 3.933122, 1.126581], [0.769574, 1.802567, 1.669665], [2.343355, 6.736129, 2.47793], [0.774346, 4.646589, 3.427201], [2.363669, 2.252719, 3.740188], [8.739623, 6.803105, 5.057535], [2.375026, 8.368928, 14.763521], [0.790013, 6.205997, 14.273168], [2.38017, 4.126487, 13.449713], [0.792799, 9.078748, 12.719028], [2.375192, 6.92742, 12.066847], [0.790931, 4.817553, 11.353496], [2.376487, 2.69559, 10.615521], [0.79258, 7.640251, 9.958703], [2.375578, 5.519944, 9.225386], [0.791287, 3.407372, 8.509824], [2.377148, 1.264723, 7.849487], [0.804452, 6.213044, 7.131764], [2.374373, 4.146762, 6.315819], [0.790354, 1.984732, 5.789989], [7.148007, 3.582452, 15.543562], [3.947904, 8.176702, 16.816081], [5.525966, 5.819191, 17.117046], [3.926948, 3.716021, 18.062835], [5.51961, 8.637182, 18.875872], [3.93916, 6.503711, 19.420341], [5.517074, 4.40663, 20.124057], [3.928415, 6.027677, 0.410365], [5.52128, 3.940416, 1.11788], [3.936906, 1.802567, 1.669665], [5.513828, 6.737964, 2.449007], [3.940482, 4.646589, 3.427201], [5.523567, 2.348518, 3.735821], [2.394807, 6.808771, 5.020998], [5.54369, 8.369162, 14.763936], [3.958733, 6.205997, 14.273168], [5.548966, 4.126223, 13.449817], [3.961497, 9.078748, 12.719028], [5.543995, 6.927411, 12.067473], [3.960225, 4.817553, 11.353496], [5.545348, 2.69492, 10.615426], [3.960394, 7.640251, 9.958703], [5.54307, 5.518969, 9.226883], [3.959097, 3.407372, 8.509824], [5.542975, 1.261053, 7.849404], [3.955888, 6.213044, 7.131764], [5.543584, 4.152219, 6.317417], [3.959698, 1.984732, 5.789989], [0.810858, 3.58169, 15.542459], [7.116869, 8.180767, 16.815209], [8.695262, 5.819191, 17.117046], [7.096555, 3.71536, 18.064906], [8.69327, 8.637182, 18.875872], [7.108073, 6.504413, 19.41467], [8.691784, 4.40663, 20.124057], [7.104429, 6.028403, 0.408181], [8.694866, 3.940416, 1.11788], [7.10644, 1.816529, 1.641871], [8.679282, 6.737964, 2.449007], [7.110614, 4.635164, 3.451864], [8.710171, 2.348518, 3.735821], [5.556391, 6.803105, 5.057535], [8.712762, 8.369162, 14.763936], [7.127573, 6.206102, 14.274446], [8.717774, 4.126223, 13.449817], [7.130348, 9.078448, 12.718842], [8.712789, 6.927411, 12.067473], [7.128778, 4.818331, 11.355889], [8.714026, 2.69492, 10.615426], [7.129687, 7.638954, 9.957482], [8.714486, 5.518969, 9.226883], [7.128392, 3.408368, 8.515344], [8.717721, 1.261053, 7.849404], [7.13337, 6.213824, 7.12948], [8.711562, 4.152219, 6.317417], [7.128226, 1.994943, 5.816072], [7.12124, 7.821326, 3.760513]]}, "relaxed_by_dft_angstrom": {"symbols": ["W", "W", "W", "W", "W", "W", "W", "W", "W", "W", "W", "W", "W", "W", "W", "W", "W", "W", "W", "W", "W", "W", "W", "W", "W", "W", "W", "W", "W", "W", "W", "W", "W", "W", "W", "W", "W", "W", "W", "W", "W", "W", "W", "W", "W", "W", "W", "W", "W", "W", "W", "W", "W", "W", "W", "W", "W", "W", "W", "W", "W", "W", "W", "W", "W", "W", "W", "W", "W", "W", "W", "W", "W", "W", "W", "W", "W", "W", "W", "W", "W", "W", "W", "W", "B"], "cell": [[9.5064, 0.0, 0.0], [0.0, 7.085652, 0.0], [0.0, 3.306638, 20.520443]], "positions": [[3.985338, 3.576087, 15.543465], [0.777019, 8.183176, 16.814534], [2.352046, 5.83713, 17.116068], [0.739054, 3.731497, 18.058766], [2.346251, 8.651911, 18.875348], [0.762062, 6.517442, 19.417316], [2.342223, 4.42368, 20.123298], [0.76467, 6.043877, 0.40365], [2.348643, 3.943527, 1.125537], [0.763308, 1.812502, 1.667126], [2.319917, 6.73662, 2.480184], [0.766146, 4.652456, 3.413286], [2.36129, 2.242235, 3.739552], [8.721792, 6.804518, 5.061408], [2.379963, 8.361937, 14.762503], [0.793411, 6.199063, 14.276613], [2.38874, 4.117585, 13.444008], [0.798118, 9.072031, 12.719601], [2.380515, 6.920134, 12.070636], [0.794767, 4.811175, 11.355938], [2.381327, 2.689237, 10.614996], [0.79676, 7.633418, 9.960155], [2.378758, 5.514213, 9.225673], [0.795223, 3.398223, 8.510318], [2.380567, 1.254736, 7.848261], [0.807913, 6.196905, 7.124958], [2.376658, 4.130919, 6.312943], [0.792825, 1.960865, 5.793981], [7.166418, 3.577004, 15.549903], [3.946837, 8.181549, 16.815435], [5.521238, 5.830227, 17.115575], [3.913744, 3.730569, 18.059731], [5.510933, 8.651618, 18.875205], [3.931221, 6.51645, 19.418574], [5.508255, 4.41886, 20.124991], [3.922342, 6.043669, 0.410666], [5.510169, 3.952694, 1.111344], [3.931769, 1.807778, 1.66795], [5.518435, 6.744093, 2.467772], [3.937915, 4.654316, 3.404262], [5.509579, 2.384138, 3.728775], [2.437311, 6.813043, 5.017168], [5.548168, 8.364157, 14.764163], [3.963175, 6.198759, 14.276352], [5.558086, 4.119134, 13.450731], [3.967872, 9.072697, 12.720544], [5.550006, 6.920424, 12.070912], [3.965895, 4.811742, 11.357595], [5.551262, 2.689142, 10.616584], [3.96541, 7.634764, 9.964716], [5.546894, 5.513218, 9.231037], [3.96457, 3.399159, 8.514646], [5.546565, 1.253685, 7.851301], [3.959252, 6.198179, 7.149272], [5.539746, 4.136939, 6.322554], [3.963567, 1.968403, 5.798656], [0.837046, 3.578232, 15.542704], [7.113335, 8.180699, 16.815163], [8.688039, 5.832213, 17.111406], [7.07961, 3.724186, 18.07241], [8.685658, 8.651306, 18.872121], [7.09884, 6.515345, 19.420157], [8.682198, 4.420149, 20.120873], [7.095493, 6.033853, 0.415626], [8.690285, 3.95274, 1.106475], [7.10219, 1.820582, 1.659137], [8.674796, 6.74264, 2.449357], [7.105671, 4.627122, 3.422057], [8.719842, 2.385455, 3.727741], [5.541937, 6.793081, 5.081223], [8.718042, 8.364667, 14.764673], [7.131834, 6.197765, 14.278401], [8.72628, 4.118496, 13.449109], [7.136527, 9.072397, 12.720438], [8.718826, 6.920559, 12.070497], [7.134841, 4.810479, 11.355804], [8.718812, 2.688466, 10.614849], [7.135378, 7.632114, 9.958931], [8.722529, 5.513187, 9.227848], [7.134277, 3.399902, 8.509797], [8.722036, 1.251944, 7.847255], [7.137334, 6.198589, 7.130689], [8.723981, 4.136059, 6.318968], [7.128173, 1.965165, 5.7997], [7.11526, 7.848431, 3.767822]]}}], "run_times": ["r²SCAN equation of state in the DFT code (1 atoms): 12 s on 16 vCPUs (Intel Xeon).", "vibrations with the learned potential PET-OMat (128 atoms): 84 s on 16 vCPUs (AMD EPYC).", "search for sites, and vibrations, with the learned potential PET-OMat, 4 runs (84 to 128 atoms): 98 to 224 s each on 16 vCPUs (AMD EPYC, Intel Xeon).", "r²SCAN relaxation, 5 runs (84 to 128 atoms): 60 to 664 s each on 16 vCPUs (AMD EPYC, Intel Xeon).", "r²SCAN relaxation, 5 runs (96 to 129 atoms): 114 to 668 s each on 60 vCPUs (AMD EPYC).", "search for the boundary's structure with the learned potential PET-OMat, 3 runs (84 to 108 atoms): 39 to 58 s each on 16 vCPUs (AMD EPYC, Intel Xeon)."]}